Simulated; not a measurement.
{"material": "As in Al at 400 K", "family": "solutes at the grain boundaries of a chip's metals", "design": {"metal": "Al", "solute": "As", "kelvin": 400}, "subject": "A solute's segregation to high-angle grain boundaries of a metal", "method": "The DFT code: r²SCAN with PAW at 420 eV and Gaussian smearing of 0.2 eV, extrapolated to none, with spin where the host is Ni, and a starting spin on solutes that may keep one. One solute lies in a cube of 108 atoms, or at one of three high-angle boundaries in a periodic bicrystal of 88 to 100. The learned potential PET-OMat (or PET-MAD, for O and F in Ni) picks up to four sites at each, and DFT relaxes them. The boundaries' widths, the harmonic vibrations and the thermal expansion come from such a potential. White and Coghlan's isotherm combines the sites. Each energy is corrected, from DFT's stress, for the strain that the cell would release if the grain could swell or the boundary widen. The boundary's stiffness is the potential's.", "check_against_measurements": {"summary": "Fourteen pairs, eleven in Cu or Ni and one each in Al, Pt and Nb, were compared with tracer diffusion, Auger spectra, microanalysis and boundary energies (among them Divinski and co-workers' on Ag, Bi, Ge and Ni in Cu), whose methods can differ by 0.3 eV, and by 0.9 for Fe in Cu. The change between two solutes, which was tested only in Cu and Ni, was 0.28 eV off, against 0.46 for predicting no change (in Cu alone, 0.27 against 0.34), with 17 of 18 large changes in the right direction, and our values were on average 0.2 eV too strong, and up to 0.5, or 0.7 for Co in Nb, a metal that isn't offered because one of our boundaries in it is unsound. The measured values were about 0.6 of ours, so the error grows with the strength, and none stronger than −1.1 eV was checked outside Fe. In Fe, which isn't offered, ten pairs did worse than predicting no change (0.55 against 0.35). Six more pairs, whose measurements are probably only bounds, came out 0.2 to 0.7 eV stronger than those, and nothing checks a solute in Ag, the deepest site or the added volume. The clean boundaries' energies, which the reports print, failed a check against hot metals (0.92 J/m² in Cu, against 0.63).", "properties": {"free energy of segregation to the boundaries": {"bar": "missed, with an error in a change of 0.28 eV on the fourteen pairs that we picked after seeing the measurements and before calculating, which is just at the bar and beats the 0.46 of predicting no change, and of 0.47 eV, with 12 of 18 large changes in the right direction, under the rules as first written, where predicting no change gives 0.39", "least_change_taken_as_resolved": "0.55 eV"}}, "failed": {"a clean boundary's energy": "an error in a change of 0.60 in the logarithm, against a bar of 0.30 and 0.50 for predicting no change"}}, "limits": "Three ordered boundaries stand for a polycrystal's. The sites fill independently, so solutes neither attract nor repel one another, beyond their own images 7 to 10 Å away. Whether the solute would dissolve or precipitate isn't tested. A site is set aside if the boundary rebuilds around it and stays so without the solute. In the small cell one grain can slide about 1 Å towards a solute. Such sites are kept, and their number is rough. A solute with no preference comes out near −0.05 eV, since the sites that are counted can make several monolayers. A solute with spin starts from one state in each cell, and no lower one is sought. In test cells of non-magnetic metals, of which only Cu's had a grain boundary, other starts lowered none by more than 0.13 eV, except Co in Au (0.7 eV).", "values": [{"property": "volume that one dissolved atom adds", "value": 3.056, "unit": "Å³"}, {"property": "free energy of segregation to the boundaries", "value": -0.514, "unit": "eV"}, {"property": "segregation energy at the deepest site that was calculated", "value": -0.6, "unit": "eV"}], "free_energy_of_segregation_eV_by_kelvin": {"400": -0.514, "500": -0.506, "600": -0.499, "700": -0.494, "800": -0.489, "900": -0.485}, "report": "Al is fcc here, with a = 3.993 Å and a bulk modulus of 92 GPa.\nIn the grain, As (in place of one Al, 12 neighbours at 2.85 Å and the next at 3.99) changes the volume by +3.06 Å³, or +19% of one Al atom's. The learned potential PET-OMat relaxed that cell, and r²SCAN relaxed it further.\nThe energy to move one As from the grain to each site, without vibrations, so that a negative one attracts it. The learned potential PET-OMat picked and first relaxed these sites, and r²SCAN in the DFT code relaxed them further wherever its forces asked for that. A site's number names a place in that clean boundary, and is the same for every solute in this metal. Its count can take in other sites that are nearly alike.\n  Σ5(210) tilt, clean 0.66 J/m² at 0 K:\n    -0.60 eV, counted as 11.2 sites/nm² (in place of one Al, 0.2 Å from site 1, with like sites only 2.54 Å apart, 10 neighbours at 2.50–3.27 Å and the next at 3.78)\n    -0.54 eV, counted as 5.6 sites/nm² (in place of one Al, 0.6 Å from site 2, 6 neighbours at 2.57–2.83 Å and the next at 3.30)\n    -0.43 eV, counted as 11.2 sites/nm² (in place of one Al, 0.2 Å from site 3, 11 neighbours at 2.69–3.05 Å and the next at 3.82)\n    -0.38 eV, counted as 5.6 sites/nm² (interstitial, 11 neighbours at 2.50–3.37 Å and the next at 3.87)\n  Σ9(221) tilt, clean 0.61 J/m² at 0 K:\n    -0.58 eV, counted as 4.2 sites/nm² (interstitial, with like sites only 2.81 Å apart, 6 neighbours at 2.45–2.94 Å and the next at 3.43)\n    -0.49 eV, counted as 8.4 sites/nm² (in place of one Al, 0.2 Å from site 2, with like sites only 2.82 Å apart, 8 neighbours at 2.66–2.85 Å and the next at 3.24)\n    -0.45 eV, counted as 4.2 sites/nm² (interstitial, with like sites only 2.81 Å apart, 6 neighbours at 2.45–2.91 Å and the next at 3.46)\n  Σ5(100) twist, clean 0.49 J/m² at 0 K:\n    -0.50 eV, counted as 20.1 sites/nm² (in place of one Al, 0.1 Å from site 1, with like sites only 2.62 Å apart, 10 neighbours at 2.56–2.96 Å and the next at 3.63)\n    -0.37 eV, counted as 5.0 sites/nm² (in place of one Al, 0.4 Å from site 2, 12 neighbours at 2.70–3.29 Å and the next at 3.78)\n    +0.00 eV, counted as 20.1 sites/nm² (in place of one Al, 0.3 Å from site 3, with like sites only 2.79 Å apart, 12 neighbours at 2.68–3.16 Å and the next at 3.83)\nTo the three boundaries together, at 400 K and a quarter of a monolayer, the free energy of segregation is -0.51 eV. It would be -0.55 without the vibrations and thermal expansion, which are the learned potential's, on the structures that it relaxed.", "cells": [{"cell": "clean grain", "dft_version": "0.2.0", "k_mesh": [8, 8, 8], "energy_eV": -58364.29508489518, "stress_GPa": [[-0.036, 0.0, -0.0], [0.0, -0.036, 0.0], [-0.0, 0.0, -0.036]], "total_site_moment_bohr_magnetons": 0.0, "start_made_by": "the ideal lattice", "start_angstrom": {"symbols": ["Al", "Al", "Al", "Al", "Al", "Al", "Al", "Al", "Al", "Al", "Al", "Al", "Al", "Al", "Al", "Al", "Al", "Al", "Al", "Al", "Al", "Al", "Al", "Al", "Al", "Al", "Al", "Al", "Al", "Al", "Al", "Al", "Al", "Al", "Al", "Al", "Al", "Al", "Al", "Al", "Al", "Al", "Al", "Al", "Al", "Al", "Al", "Al", "Al", "Al", "Al", "Al", "Al", "Al", "Al", "Al", "Al", "Al", "Al", "Al", "Al", "Al", "Al", "Al", "Al", "Al", "Al", "Al", "Al", "Al", "Al", "Al", "Al", "Al", "Al", "Al", "Al", "Al", "Al", "Al", "Al", "Al", "Al", "Al", "Al", "Al", "Al", "Al", "Al", "Al", "Al", "Al", "Al", "Al", "Al", "Al", "Al", "Al", "Al", "Al", "Al", "Al", "Al", "Al", "Al", "Al", "Al", "Al"], "cell": [[11.9796, 0.0, 0.0], [0.0, 11.9796, 0.0], [0.0, 0.0, 11.9796]], "positions": [[0.0, 0.0, 0.0], [0.0, 1.9966, 1.9966], [1.9966, 0.0, 1.9966], [1.9966, 1.9966, 0.0], [0.0, 0.0, 3.9932], [0.0, 1.9966, 5.9898], [1.9966, 0.0, 5.9898], [1.9966, 1.9966, 3.9932], [0.0, 0.0, 7.9864], [0.0, 1.9966, 9.983], [1.9966, 0.0, 9.983], [1.9966, 1.9966, 7.9864], [0.0, 3.9932, 0.0], [0.0, 5.9898, 1.9966], [1.9966, 3.9932, 1.9966], [1.9966, 5.9898, 0.0], [0.0, 3.9932, 3.9932], [0.0, 5.9898, 5.9898], [1.9966, 3.9932, 5.9898], [1.9966, 5.9898, 3.9932], [0.0, 3.9932, 7.9864], [0.0, 5.9898, 9.983], [1.9966, 3.9932, 9.983], [1.9966, 5.9898, 7.9864], [0.0, 7.9864, 0.0], [0.0, 9.983, 1.9966], [1.9966, 7.9864, 1.9966], [1.9966, 9.983, 0.0], [0.0, 7.9864, 3.9932], [0.0, 9.983, 5.9898], [1.9966, 7.9864, 5.9898], [1.9966, 9.983, 3.9932], [0.0, 7.9864, 7.9864], [0.0, 9.983, 9.983], [1.9966, 7.9864, 9.983], [1.9966, 9.983, 7.9864], [3.9932, 0.0, 0.0], [3.9932, 1.9966, 1.9966], [5.9898, 0.0, 1.9966], [5.9898, 1.9966, 0.0], [3.9932, 0.0, 3.9932], [3.9932, 1.9966, 5.9898], [5.9898, 0.0, 5.9898], [5.9898, 1.9966, 3.9932], [3.9932, 0.0, 7.9864], [3.9932, 1.9966, 9.983], [5.9898, 0.0, 9.983], [5.9898, 1.9966, 7.9864], [3.9932, 3.9932, 0.0], [3.9932, 5.9898, 1.9966], [5.9898, 3.9932, 1.9966], [5.9898, 5.9898, 0.0], [3.9932, 3.9932, 3.9932], [3.9932, 5.9898, 5.9898], [5.9898, 3.9932, 5.9898], [5.9898, 5.9898, 3.9932], [3.9932, 3.9932, 7.9864], [3.9932, 5.9898, 9.983], [5.9898, 3.9932, 9.983], [5.9898, 5.9898, 7.9864], [3.9932, 7.9864, 0.0], [3.9932, 9.983, 1.9966], [5.9898, 7.9864, 1.9966], [5.9898, 9.983, 0.0], [3.9932, 7.9864, 3.9932], [3.9932, 9.983, 5.9898], [5.9898, 7.9864, 5.9898], [5.9898, 9.983, 3.9932], [3.9932, 7.9864, 7.9864], [3.9932, 9.983, 9.983], [5.9898, 7.9864, 9.983], [5.9898, 9.983, 7.9864], [7.9864, 0.0, 0.0], [7.9864, 1.9966, 1.9966], [9.983, 0.0, 1.9966], [9.983, 1.9966, 0.0], [7.9864, 0.0, 3.9932], [7.9864, 1.9966, 5.9898], [9.983, 0.0, 5.9898], [9.983, 1.9966, 3.9932], [7.9864, 0.0, 7.9864], [7.9864, 1.9966, 9.983], [9.983, 0.0, 9.983], [9.983, 1.9966, 7.9864], [7.9864, 3.9932, 0.0], [7.9864, 5.9898, 1.9966], [9.983, 3.9932, 1.9966], [9.983, 5.9898, 0.0], [7.9864, 3.9932, 3.9932], [7.9864, 5.9898, 5.9898], [9.983, 3.9932, 5.9898], [9.983, 5.9898, 3.9932], [7.9864, 3.9932, 7.9864], [7.9864, 5.9898, 9.983], [9.983, 3.9932, 9.983], [9.983, 5.9898, 7.9864], [7.9864, 7.9864, 0.0], [7.9864, 9.983, 1.9966], [9.983, 7.9864, 1.9966], [9.983, 9.983, 0.0], [7.9864, 7.9864, 3.9932], [7.9864, 9.983, 5.9898], [9.983, 7.9864, 5.9898], [9.983, 9.983, 3.9932], [7.9864, 7.9864, 7.9864], [7.9864, 9.983, 9.983], [9.983, 7.9864, 9.983], [9.983, 9.983, 7.9864]]}, "relaxed_by_dft_angstrom": {"symbols": ["Al", "Al", "Al", "Al", "Al", "Al", "Al", "Al", "Al", "Al", "Al", "Al", "Al", "Al", "Al", "Al", "Al", "Al", "Al", "Al", "Al", "Al", "Al", "Al", "Al", "Al", "Al", "Al", "Al", "Al", "Al", "Al", "Al", "Al", "Al", "Al", "Al", "Al", "Al", "Al", "Al", "Al", "Al", "Al", "Al", "Al", "Al", "Al", "Al", "Al", "Al", "Al", "Al", "Al", "Al", "Al", "Al", "Al", "Al", "Al", "Al", "Al", "Al", "Al", "Al", "Al", "Al", "Al", "Al", "Al", "Al", "Al", "Al", "Al", "Al", "Al", "Al", "Al", "Al", "Al", "Al", "Al", "Al", "Al", "Al", "Al", "Al", "Al", "Al", "Al", "Al", "Al", "Al", "Al", "Al", "Al", "Al", "Al", "Al", "Al", "Al", "Al", "Al", "Al", "Al", "Al", "Al", "Al"], "cell": [[11.9796, 0.0, 0.0], [0.0, 11.9796, 0.0], [0.0, 0.0, 11.9796]], "positions": [[0.0, 0.0, -0.0], [0.0, 1.9966, 1.9966], [1.9966, 0.0, 1.9966], [1.9966, 1.9966, -0.0], [0.0, 0.0, 3.9932], [0.0, 1.9966, 5.9898], [1.9966, 0.0, 5.9898], [1.9966, 1.9966, 3.9932], [0.0, 0.0, 7.9864], [0.0, 1.9966, 9.983], [1.9966, 0.0, 9.983], [1.9966, 1.9966, 7.9864], [0.0, 3.9932, -0.0], [0.0, 5.9898, 1.9966], [1.9966, 3.9932, 1.9966], [1.9966, 5.9898, -0.0], [0.0, 3.9932, 3.9932], [0.0, 5.9898, 5.9898], [1.9966, 3.9932, 5.9898], [1.9966, 5.9898, 3.9932], [0.0, 3.9932, 7.9864], [0.0, 5.9898, 9.983], [1.9966, 3.9932, 9.983], [1.9966, 5.9898, 7.9864], [0.0, 7.9864, -0.0], [0.0, 9.983, 1.9966], [1.9966, 7.9864, 1.9966], [1.9966, 9.983, -0.0], [0.0, 7.9864, 3.9932], [0.0, 9.983, 5.9898], [1.9966, 7.9864, 5.9898], [1.9966, 9.983, 3.9932], [0.0, 7.9864, 7.9864], [0.0, 9.983, 9.983], [1.9966, 7.9864, 9.983], [1.9966, 9.983, 7.9864], [3.9932, 0.0, -0.0], [3.9932, 1.9966, 1.9966], [5.9898, 0.0, 1.9966], [5.9898, 1.9966, -0.0], [3.9932, 0.0, 3.9932], [3.9932, 1.9966, 5.9898], [5.9898, 0.0, 5.9898], [5.9898, 1.9966, 3.9932], [3.9932, 0.0, 7.9864], [3.9932, 1.9966, 9.983], [5.9898, 0.0, 9.983], [5.9898, 1.9966, 7.9864], [3.9932, 3.9932, -0.0], [3.9932, 5.9898, 1.9966], [5.9898, 3.9932, 1.9966], [5.9898, 5.9898, -0.0], [3.9932, 3.9932, 3.9932], [3.9932, 5.9898, 5.9898], [5.9898, 3.9932, 5.9898], [5.9898, 5.9898, 3.9932], [3.9932, 3.9932, 7.9864], [3.9932, 5.9898, 9.983], [5.9898, 3.9932, 9.983], [5.9898, 5.9898, 7.9864], [3.9932, 7.9864, -0.0], [3.9932, 9.983, 1.9966], [5.9898, 7.9864, 1.9966], [5.9898, 9.983, -0.0], [3.9932, 7.9864, 3.9932], [3.9932, 9.983, 5.9898], [5.9898, 7.9864, 5.9898], [5.9898, 9.983, 3.9932], [3.9932, 7.9864, 7.9864], [3.9932, 9.983, 9.983], [5.9898, 7.9864, 9.983], [5.9898, 9.983, 7.9864], [7.9864, 0.0, -0.0], [7.9864, 1.9966, 1.9966], [9.983, 0.0, 1.9966], [9.983, 1.9966, -0.0], [7.9864, 0.0, 3.9932], [7.9864, 1.9966, 5.9898], [9.983, 0.0, 5.9898], [9.983, 1.9966, 3.9932], [7.9864, 0.0, 7.9864], [7.9864, 1.9966, 9.983], [9.983, 0.0, 9.983], [9.983, 1.9966, 7.9864], [7.9864, 3.9932, -0.0], [7.9864, 5.9898, 1.9966], [9.983, 3.9932, 1.9966], [9.983, 5.9898, -0.0], [7.9864, 3.9932, 3.9932], [7.9864, 5.9898, 5.9898], [9.983, 3.9932, 5.9898], [9.983, 5.9898, 3.9932], [7.9864, 3.9932, 7.9864], [7.9864, 5.9898, 9.983], [9.983, 3.9932, 9.983], [9.983, 5.9898, 7.9864], [7.9864, 7.9864, -0.0], [7.9864, 9.983, 1.9966], [9.983, 7.9864, 1.9966], [9.983, 9.983, -0.0], [7.9864, 7.9864, 3.9932], [7.9864, 9.983, 5.9898], [9.983, 7.9864, 5.9898], [9.983, 9.983, 3.9932], [7.9864, 7.9864, 7.9864], [7.9864, 9.983, 9.983], [9.983, 7.9864, 9.983], [9.983, 9.983, 7.9864]]}}, {"cell": "grain with one As", "site": "in place of one Al, 12 neighbours at 2.85 Å and the next at 3.99", "energy_from_the_grain_eV": 0.0, "k_mesh": [8, 8, 8], "energy_eV": -62687.81699815699, "stress_GPa": [[-0.1992, 0.0, 0.0], [0.0, -0.1992, 0.0], [0.0, 0.0, -0.1992]], "total_site_moment_bohr_magnetons": 0.0, "start_made_by": "relaxation in the learned potential PET-OMat", "start_angstrom": {"symbols": ["As", "Al", "Al", "Al", "Al", "Al", "Al", "Al", "Al", "Al", "Al", "Al", "Al", "Al", "Al", "Al", "Al", "Al", "Al", "Al", "Al", "Al", "Al", "Al", "Al", "Al", "Al", "Al", "Al", "Al", "Al", "Al", "Al", "Al", "Al", "Al", "Al", "Al", "Al", "Al", "Al", "Al", "Al", "Al", "Al", "Al", "Al", "Al", "Al", "Al", "Al", "Al", "Al", "Al", "Al", "Al", "Al", "Al", "Al", "Al", "Al", "Al", "Al", "Al", "Al", "Al", "Al", "Al", "Al", "Al", "Al", "Al", "Al", "Al", "Al", "Al", "Al", "Al", "Al", "Al", "Al", "Al", "Al", "Al", "Al", "Al", "Al", "Al", "Al", "Al", "Al", "Al", "Al", "Al", "Al", "Al", "Al", "Al", "Al", "Al", "Al", "Al", "Al", "Al", "Al", "Al", "Al", "Al"], "cell": [[11.9796, 0.0, 0.0], [0.0, 11.9796, 0.0], [0.0, 0.0, 11.9796]], "positions": [[0.001141, 0.002503, 0.005775], [0.001141, 2.019002, 2.022274], [2.01764, 0.002503, 2.022274], [2.01764, 2.019002, 0.005775], [0.001141, 0.002503, 3.978455], [0.001141, 1.992493, 5.995575], [1.991131, 0.002503, 5.995575], [2.002562, 2.003924, 4.00342], [0.001141, 0.002503, 8.012695], [0.001141, 2.019002, 9.968876], [2.01764, 0.002503, 9.968876], [2.002562, 2.003924, 7.987731], [0.001141, 3.975183, 0.005775], [0.001141, 5.992303, 1.995765], [2.002562, 4.000148, 2.007195], [1.991131, 5.992303, 0.005775], [0.001141, 4.002548, 4.00582], [0.001141, 5.992303, 5.995575], [1.999012, 3.996776, 5.995575], [1.999012, 5.992303, 4.000048], [0.001141, 4.002548, 7.985331], [0.001141, 5.992303, 9.995385], [2.002562, 4.000148, 9.983955], [1.999012, 5.992303, 7.991102], [0.001141, 8.009423, 0.005775], [0.001141, 9.965604, 2.022274], [2.002562, 7.984459, 2.007195], [2.01764, 9.965604, 0.005775], [0.001141, 7.982059, 4.00582], [0.001141, 9.992113, 5.995575], [1.999012, 7.98783, 5.995575], [2.002562, 9.980683, 4.00342], [0.001141, 7.982059, 7.985331], [0.001141, 9.965604, 9.968876], [2.002562, 7.984459, 9.983955], [2.002562, 9.980683, 7.987731], [3.973822, 0.002503, 0.005775], [3.998786, 2.003924, 2.007195], [5.990941, 0.002503, 1.995765], [5.990941, 1.992493, 0.005775], [4.001186, 0.002503, 4.00582], [3.995414, 2.000373, 5.995575], [5.990941, 0.002503, 5.995575], [5.990941, 2.000373, 4.000048], [4.001186, 0.002503, 7.985331], [3.998786, 2.003924, 9.983955], [5.990941, 0.002503, 9.995385], [5.990941, 2.000373, 7.991102], [4.001186, 4.002548, 0.005775], [3.995414, 5.992303, 2.003645], [5.990941, 3.996776, 2.003645], [5.990941, 5.992303, 0.005775], [3.997218, 3.998579, 4.001851], [3.994654, 5.992303, 5.995575], [5.990941, 3.996016, 5.995575], [5.990941, 5.992303, 3.999288], [3.997218, 3.998579, 7.989299], [3.995414, 5.992303, 9.987505], [5.990941, 3.996776, 9.987505], [5.990941, 5.992303, 7.991862], [4.001186, 7.982059, 0.005775], [3.998786, 9.980683, 2.007195], [5.990941, 7.98783, 2.003645], [5.990941, 9.992113, 0.005775], [3.997218, 7.986027, 4.001851], [3.995414, 9.984233, 5.995575], [5.990941, 7.98859, 5.995575], [5.990941, 9.984233, 4.000048], [3.997218, 7.986027, 7.989299], [3.998786, 9.980683, 9.983955], [5.990941, 7.98783, 9.987505], [5.990941, 9.984233, 7.991102], [8.008061, 0.002503, 0.005775], [7.983097, 2.003924, 2.007195], [9.964243, 0.002503, 2.022274], [9.964243, 2.019002, 0.005775], [7.980697, 0.002503, 4.00582], [7.986469, 2.000373, 5.995575], [9.990751, 0.002503, 5.995575], [9.979321, 2.003924, 4.00342], [7.980697, 0.002503, 7.985331], [7.983097, 2.003924, 9.983955], [9.964243, 0.002503, 9.968876], [9.979321, 2.003924, 7.987731], [7.980697, 4.002548, 0.005775], [7.986469, 5.992303, 2.003645], [9.979321, 4.000148, 2.007195], [9.990751, 5.992303, 0.005775], [7.984665, 3.998579, 4.001851], [7.987228, 5.992303, 5.995575], [9.982871, 3.996776, 5.995575], [9.982871, 5.992303, 4.000048], [7.984665, 3.998579, 7.989299], [7.986469, 5.992303, 9.987505], [9.979321, 4.000148, 9.983955], [9.982871, 5.992303, 7.991102], [7.980697, 7.982059, 0.005775], [7.983097, 9.980683, 2.007195], [9.979321, 7.984459, 2.007195], [9.964243, 9.965604, 0.005775], [7.984665, 7.986027, 4.001851], [7.986469, 9.984233, 5.995575], [9.982871, 7.98783, 5.995575], [9.979321, 9.980683, 4.00342], [7.984665, 7.986027, 7.989299], [7.983097, 9.980683, 9.983955], [9.979321, 7.984459, 9.983955], [9.979321, 9.980683, 7.987731]]}, "relaxed_by_dft_angstrom": {"symbols": ["As", "Al", "Al", "Al", "Al", "Al", "Al", "Al", "Al", "Al", "Al", "Al", "Al", "Al", "Al", "Al", "Al", "Al", "Al", "Al", "Al", "Al", "Al", "Al", "Al", "Al", "Al", "Al", "Al", "Al", "Al", "Al", "Al", "Al", "Al", "Al", "Al", "Al", "Al", "Al", "Al", "Al", "Al", "Al", "Al", "Al", "Al", "Al", "Al", "Al", "Al", "Al", "Al", "Al", "Al", "Al", "Al", "Al", "Al", "Al", "Al", "Al", "Al", "Al", "Al", "Al", "Al", "Al", "Al", "Al", "Al", "Al", "Al", "Al", "Al", "Al", "Al", "Al", "Al", "Al", "Al", "Al", "Al", "Al", "Al", "Al", "Al", "Al", "Al", "Al", "Al", "Al", "Al", "Al", "Al", "Al", "Al", "Al", "Al", "Al", "Al", "Al", "Al", "Al", "Al", "Al", "Al", "Al"], "cell": [[11.9796, 0.0, 0.0], [0.0, 11.9796, 0.0], [0.0, 0.0, 11.9796]], "positions": [[0.001141, 0.002503, 0.005775], [0.001141, 2.016885, 2.020157], [2.015524, 0.002503, 2.020157], [2.015524, 2.016885, 0.005775], [0.001141, 0.002503, 3.99538], [0.001141, 1.999881, 5.995575], [1.998519, 0.002503, 5.995575], [2.001175, 2.002537, 4.002487], [0.001141, 0.002503, 7.99577], [0.001141, 2.016885, 9.970993], [2.015524, 0.002503, 9.970993], [2.001175, 2.002537, 7.988664], [0.001141, 3.992108, 0.005775], [0.001141, 5.992303, 2.003153], [2.001175, 3.999215, 2.005808], [1.998519, 5.992303, 0.005775], [0.001141, 3.996136, 3.999407], [0.001141, 5.992303, 5.995575], [1.996591, 3.995383, 5.995575], [1.996591, 5.992303, 3.998655], [0.001141, 3.996136, 7.991743], [0.001141, 5.992303, 9.987997], [2.001175, 3.999215, 9.985342], [1.996591, 5.992303, 7.992495], [0.001141, 7.992498, 0.005775], [0.001141, 9.967721, 2.020157], [2.001175, 7.985392, 2.005808], [2.015524, 9.967721, 0.005775], [0.001141, 7.988471, 3.999407], [0.001141, 9.984725, 5.995575], [1.996591, 7.989223, 5.995575], [2.001175, 9.98207, 4.002487], [0.001141, 7.988471, 7.991743], [0.001141, 9.967721, 9.970993], [2.001175, 7.985392, 9.985342], [2.001175, 9.98207, 7.988664], [3.990746, 0.002503, 0.005775], [3.997853, 2.002537, 2.005808], [5.990941, 0.002503, 2.003153], [5.990941, 1.999881, 0.005775], [3.994774, 0.002503, 3.999407], [3.994022, 1.997952, 5.995575], [5.990941, 0.002503, 5.995575], [5.990941, 1.997952, 3.998655], [3.994774, 0.002503, 7.991743], [3.997853, 2.002537, 9.985342], [5.990941, 0.002503, 9.987997], [5.990941, 1.997952, 7.992495], [3.994774, 3.996136, 0.005775], [3.994022, 5.992303, 2.001224], [5.990941, 3.995383, 2.001224], [5.990941, 5.992303, 0.005775], [3.996194, 3.997556, 4.000828], [3.993669, 5.992303, 5.995575], [5.990941, 3.995031, 5.995575], [5.990941, 5.992303, 3.998303], [3.996194, 3.997556, 7.990322], [3.994022, 5.992303, 9.989926], [5.990941, 3.995383, 9.989926], [5.990941, 5.992303, 7.992847], [3.994774, 7.988471, 0.005775], [3.997853, 9.98207, 2.005808], [5.990941, 7.989223, 2.001224], [5.990941, 9.984725, 0.005775], [3.996194, 7.98705, 4.000828], [3.994022, 9.986654, 5.995575], [5.990941, 7.989575, 5.995575], [5.990941, 9.986654, 3.998655], [3.996194, 7.98705, 7.990322], [3.997853, 9.98207, 9.985342], [5.990941, 7.989223, 9.989926], [5.990941, 9.986654, 7.992495], [7.991136, 0.002503, 0.005775], [7.98403, 2.002537, 2.005808], [9.966359, 0.002503, 2.020157], [9.966359, 2.016885, 0.005775], [7.987109, 0.002503, 3.999407], [7.987861, 1.997952, 5.995575], [9.983363, 0.002503, 5.995575], [9.980708, 2.002537, 4.002487], [7.987109, 0.002503, 7.991743], [7.98403, 2.002537, 9.985342], [9.966359, 0.002503, 9.970993], [9.980708, 2.002537, 7.988664], [7.987109, 3.996136, 0.005775], [7.987861, 5.992303, 2.001224], [9.980708, 3.999215, 2.005808], [9.983363, 5.992303, 0.005775], [7.985688, 3.997556, 4.000828], [7.988213, 5.992303, 5.995575], [9.985292, 3.995383, 5.995575], [9.985292, 5.992303, 3.998655], [7.985688, 3.997556, 7.990322], [7.987861, 5.992303, 9.989926], [9.980708, 3.999215, 9.985342], [9.985292, 5.992303, 7.992495], [7.987109, 7.988471, 0.005775], [7.98403, 9.98207, 2.005808], [9.980708, 7.985392, 2.005808], [9.966359, 9.967721, 0.005775], [7.985688, 7.98705, 4.000828], [7.987861, 9.986654, 5.995575], [9.985292, 7.989223, 5.995575], [9.980708, 9.98207, 4.002487], [7.985688, 7.98705, 7.990322], [7.98403, 9.98207, 9.985342], [9.980708, 7.985392, 9.985342], [9.980708, 9.98207, 7.988664]]}}, {"cell": "clean Σ5(210) tilt boundary", "dft_version": "0.2.0", "k_mesh": [6, 6, 3], "energy_eV": -47550.19484533505, "stress_GPa": [[1.1474, -0.0081, -0.0305], [-0.0081, 1.0438, -0.0202], [-0.0305, -0.0202, -0.1638]], "total_site_moment_bohr_magnetons": 0.0, "start_made_by": "relaxation in the learned potential PET-OMat", "start_angstrom": {"symbols": ["Al", "Al", "Al", "Al", "Al", "Al", "Al", "Al", "Al", "Al", "Al", "Al", "Al", "Al", "Al", "Al", "Al", "Al", "Al", "Al", "Al", "Al", "Al", "Al", "Al", "Al", "Al", "Al", "Al", "Al", "Al", "Al", "Al", "Al", "Al", "Al", "Al", "Al", "Al", "Al", "Al", "Al", "Al", "Al", "Al", "Al", "Al", "Al", "Al", "Al", "Al", "Al", "Al", "Al", "Al", "Al", "Al", "Al", "Al", "Al", "Al", "Al", "Al", "Al", "Al", "Al", "Al", "Al", "Al", "Al", "Al", "Al", "Al", "Al", "Al", "Al", "Al", "Al", "Al", "Al", "Al", "Al", "Al", "Al", "Al", "Al", "Al", "Al"], "cell": [[7.9864, 0.0, 0.0], [0.0, 8.929067, 0.0], [1.963323, -0.967316, 20.647925]], "positions": [[3.969121, 7.983656, 16.327994], [3.970422, 5.319845, 17.03033], [1.972177, 7.093885, 17.963649], [1.97211, 4.444408, 18.904418], [3.968736, 6.201106, 19.753597], [9.958331, -0.945847, 20.659217], [2.005004, 1.803582, 0.916911], [4.00163, 3.560279, 1.76609], [4.001562, 0.910802, 2.706859], [2.003317, 2.684842, 3.640178], [2.004619, 0.021032, 4.342514], [1.979569, 6.159783, 15.052795], [3.98274, 8.010216, 13.777139], [1.985715, 0.882248, 13.066823], [1.986866, 7.1207, 12.142896], [3.984285, 0.014464, 11.191094], [7.97837, 6.23461, 10.335254], [1.989455, 7.990224, 9.479414], [3.986874, 0.883988, 8.527612], [3.988024, 7.122439, 7.603685], [1.990999, -0.005528, 6.893369], [3.99417, 1.844905, 5.617713], [5.965721, 3.519122, 16.327994], [5.967022, 0.855312, 17.03033], [3.968777, 2.629352, 17.963649], [3.96871, -0.020125, 18.904418], [5.965336, 1.736572, 19.753597], [3.968531, 3.518686, 20.659217], [4.001604, 6.268115, 0.916911], [5.99823, 8.024813, 1.76609], [5.998162, 5.375336, 2.706859], [3.999917, 7.149376, 3.640178], [4.001219, 4.485565, 4.342514], [3.976169, 1.695249, 15.052795], [5.97934, 3.545683, 13.777139], [3.982315, 5.346782, 13.066823], [3.983466, 2.656167, 12.142896], [5.980885, 4.478997, 11.191094], [1.98857, 1.770077, 10.335254], [3.986055, 3.52569, 9.479414], [5.983474, 5.348521, 8.527612], [5.984624, 2.657906, 7.603685], [3.987599, 4.459005, 6.893369], [5.99077, 6.309438, 5.617713], [7.962321, 7.983656, 16.327994], [7.963622, 5.319845, 17.03033], [5.965377, 7.093885, 17.963649], [5.96531, 4.444408, 18.904418], [7.961936, 6.201106, 19.753597], [5.965131, -0.945847, 20.659217], [5.998204, 1.803582, 0.916911], [7.99483, 3.560279, 1.76609], [7.994762, 0.910802, 2.706859], [5.996517, 2.684842, 3.640178], [5.997819, 0.021032, 4.342514], [5.972769, 6.159783, 15.052795], [7.97594, 8.010216, 13.777139], [5.978915, 0.882248, 13.066823], [5.980066, 7.1207, 12.142896], [7.977485, 0.014464, 11.191094], [3.98517, 6.23461, 10.335254], [5.982655, 7.990224, 9.479414], [7.980074, 0.883988, 8.527612], [7.981224, 7.122439, 7.603685], [5.984199, -0.005528, 6.893369], [7.98737, 1.844905, 5.617713], [1.972521, 3.519122, 16.327994], [1.973822, 0.855312, 17.03033], [7.961977, 2.629352, 17.963649], [7.96191, -0.020125, 18.904418], [1.972136, 1.736572, 19.753597], [7.961731, 3.518686, 20.659217], [7.994804, 6.268115, 0.916911], [2.00503, 8.024813, 1.76609], [2.004962, 5.375336, 2.706859], [7.993117, 7.149376, 3.640178], [7.994419, 4.485565, 4.342514], [7.969369, 1.695249, 15.052795], [1.98614, 3.545683, 13.777139], [7.975515, 5.346782, 13.066823], [7.976666, 2.656167, 12.142896], [1.987685, 4.478997, 11.191094], [5.98177, 1.770077, 10.335254], [7.979255, 3.52569, 9.479414], [1.990274, 5.348521, 8.527612], [1.991424, 2.657906, 7.603685], [7.980799, 4.459005, 6.893369], [1.99757, 6.309438, 5.617713]]}, "relaxed_by_dft_angstrom": {"symbols": ["Al", "Al", "Al", "Al", "Al", "Al", "Al", "Al", "Al", "Al", "Al", "Al", "Al", "Al", "Al", "Al", "Al", "Al", "Al", "Al", "Al", "Al", "Al", "Al", "Al", "Al", "Al", "Al", "Al", "Al", "Al", "Al", "Al", "Al", "Al", "Al", "Al", "Al", "Al", "Al", "Al", "Al", "Al", "Al", "Al", "Al", "Al", "Al", "Al", "Al", "Al", "Al", "Al", "Al", "Al", "Al", "Al", "Al", "Al", "Al", "Al", "Al", "Al", "Al", "Al", "Al", "Al", "Al", "Al", "Al", "Al", "Al", "Al", "Al", "Al", "Al", "Al", "Al", "Al", "Al", "Al", "Al", "Al", "Al", "Al", "Al", "Al", "Al"], "cell": [[7.9864, 0.0, 0.0], [0.0, 8.929067, 0.0], [1.963323, -0.967316, 20.647925]], "positions": [[3.97259, 7.97898, 16.325213], [3.972203, 5.308927, 17.015453], [1.974022, 7.07277, 17.953382], [1.972997, 4.421212, 18.898987], [3.969067, 6.188509, 19.753048], [9.958331, -0.945848, 20.659217], [2.004673, 1.816178, 0.91746], [4.000743, 3.583476, 1.771521], [3.999718, 0.931918, 2.717126], [2.001537, 2.695761, 3.655055], [2.00115, 0.025707, 4.345295], [1.978063, 6.17674, 15.056726], [3.980667, 8.007582, 13.782592], [1.9841, 0.87279, 13.089037], [1.985766, 7.104908, 12.143829], [3.983712, 0.001213, 11.19996], [7.97837, 6.234611, 10.335254], [1.990027, 8.003474, 9.470548], [3.987973, 0.89978, 8.526679], [3.98964, 7.131898, 7.581471], [1.993072, -0.002894, 6.887916], [3.995676, 1.827947, 5.613782], [5.96919, 3.514447, 16.325213], [5.968803, 0.844393, 17.015453], [3.970622, 2.608236, 17.953382], [3.969597, -0.043322, 18.898987], [5.965667, 1.723976, 19.753048], [3.968531, 3.518686, 20.659217], [4.001273, 6.280712, 0.91746], [5.997343, 8.04801, 1.771521], [5.996318, 5.396451, 2.717126], [3.998137, 7.160294, 3.655055], [3.99775, 4.490241, 4.345295], [3.974663, 1.712207, 15.056726], [5.977267, 3.543048, 13.782592], [3.9807, 5.337323, 13.089037], [3.982366, 2.640374, 12.143829], [5.980312, 4.465747, 11.19996], [1.98857, 1.770077, 10.335254], [3.986627, 3.538941, 9.470548], [5.984573, 5.364313, 8.526679], [5.98624, 2.667364, 7.581471], [3.989672, 4.461639, 6.887916], [5.992276, 6.292481, 5.613782], [7.96579, 7.97898, 16.325213], [7.965403, 5.308927, 17.015453], [5.967222, 7.07277, 17.953382], [5.966197, 4.421212, 18.898987], [7.962267, 6.188509, 19.753048], [5.965131, -0.945848, 20.659217], [5.997873, 1.816178, 0.91746], [7.993943, 3.583476, 1.771521], [7.992918, 0.931918, 2.717126], [5.994737, 2.695761, 3.655055], [5.99435, 0.025707, 4.345295], [5.971263, 6.17674, 15.056726], [7.973867, 8.007582, 13.782592], [5.9773, 0.87279, 13.089037], [5.978966, 7.104908, 12.143829], [7.976912, 0.001213, 11.19996], [3.98517, 6.234611, 10.335254], [5.983227, 8.003474, 9.470548], [7.981173, 0.89978, 8.526679], [7.98284, 7.131898, 7.581471], [5.986272, -0.002894, 6.887916], [7.988876, 1.827947, 5.613782], [1.97599, 3.514447, 16.325213], [1.975603, 0.844393, 17.015453], [7.963822, 2.608236, 17.953382], [7.962797, -0.043322, 18.898987], [1.972467, 1.723976, 19.753048], [7.961731, 3.518686, 20.659217], [7.994473, 6.280712, 0.91746], [2.004143, 8.04801, 1.771521], [2.003118, 5.396451, 2.717126], [7.991337, 7.160294, 3.655055], [7.99095, 4.490241, 4.345295], [7.967863, 1.712207, 15.056726], [1.984067, 3.543048, 13.782592], [7.9739, 5.337323, 13.089037], [7.975566, 2.640374, 12.143829], [1.987112, 4.465747, 11.19996], [5.98177, 1.770077, 10.335254], [7.979827, 3.538941, 9.470548], [1.991373, 5.364313, 8.526679], [1.99304, 2.667364, 7.581471], [7.982872, 4.461639, 6.887916], [1.999076, 6.292481, 5.613782]]}}, {"cell": "Σ5(210) tilt boundary with one As", "site": "in place of one Al, 0.2 Å from site 1, with like sites only 2.54 Å apart, 10 neighbours at 2.50–3.27 Å and the next at 3.78", "energy_from_the_grain_eV": -0.6, "k_mesh": [6, 6, 3], "energy_eV": -51874.31823432997, "stress_GPa": [[1.0543, -0.0022, -0.0233], [-0.0022, 0.784, -0.0172], [-0.0233, -0.0172, -0.2062]], "total_site_moment_bohr_magnetons": 0.0, "start_made_by": "relaxation in the learned potential PET-OMat", "start_angstrom": {"symbols": ["Al", "Al", "Al", "Al", "Al", "Al", "Al", "Al", "Al", "Al", "Al", "Al", "As", "Al", "Al", "Al", "Al", "Al", "Al", "Al", "Al", "Al", "Al", "Al", "Al", "Al", "Al", "Al", "Al", "Al", "Al", "Al", "Al", "Al", "Al", "Al", "Al", "Al", "Al", "Al", "Al", "Al", "Al", "Al", "Al", "Al", "Al", "Al", "Al", "Al", "Al", "Al", "Al", "Al", "Al", "Al", "Al", "Al", "Al", "Al", "Al", "Al", "Al", "Al", "Al", "Al", "Al", "Al", "Al", "Al", "Al", "Al", "Al", "Al", "Al", "Al", "Al", "Al", "Al", "Al", "Al", "Al", "Al", "Al", "Al", "Al", "Al", "Al"], "cell": [[7.9864, 0.0, 0.0], [0.0, 8.929067, 0.0], [1.963323, -0.967316, 20.647925]], "positions": [[3.971141, 7.97798, 16.287873], [3.971669, 5.316296, 16.932298], [1.986797, 7.073126, 17.941695], [1.986245, 4.42462, 18.905401], [3.969316, 6.191772, 19.737659], [9.959238, -0.947162, 20.660405], [2.004289, 1.813139, 0.919358], [4.0006, 3.582693, 1.776172], [3.998265, 0.929703, 2.719054], [2.000509, 2.693365, 3.658783], [1.999493, 0.022315, 4.347272], [1.87208, 6.099983, 15.088454], [3.985941, 8.179474, 13.80239], [1.960986, 0.87866, 13.088442], [1.990891, 7.094367, 12.165217], [3.985013, 0.027185, 11.153028], [7.979678, 6.242546, 10.331029], [1.986448, 8.010866, 9.472759], [3.987958, 0.921041, 8.504505], [3.989575, 7.140226, 7.607031], [1.991489, 0.002606, 6.888036], [3.993609, 1.835468, 5.614609], [5.995791, 3.505299, 16.345433], [5.950604, 0.83784, 17.012293], [3.970537, 2.625684, 17.9714], [3.970358, -0.039487, 18.896976], [5.965196, 1.719498, 19.759282], [3.968925, 3.519767, 20.669395], [4.000931, 6.280665, 0.919987], [5.997568, 8.048016, 1.777448], [5.995106, 5.39445, 2.721989], [3.996786, 7.158546, 3.655598], [3.994415, 4.490068, 4.352944], [3.971421, 1.858272, 15.11317], [5.988585, 3.517528, 13.795969], [3.980966, 5.364378, 13.210468], [3.983089, 2.64002, 12.159424], [5.963566, 4.461972, 11.219868], [1.986381, 1.776252, 10.327506], [3.987919, 3.550535, 9.480724], [5.977818, 5.374754, 8.546685], [5.98784, 2.681042, 7.577232], [3.990517, 4.476356, 6.897889], [5.986759, 6.294221, 5.619374], [7.96382, 7.972009, 16.335817], [7.965441, 5.296317, 17.076053], [5.95354, 7.073091, 17.939815], [5.954783, 4.425366, 18.905008], [7.962722, 6.192472, 19.764036], [5.964926, -0.947692, 20.659702], [5.997931, 1.81617, 0.922569], [7.993328, 3.58147, 1.775987], [7.992763, 0.929266, 2.721285], [5.99329, 2.695085, 3.659789], [5.991997, 0.025502, 4.348991], [6.074451, 6.098813, 15.086179], [7.976315, 7.986492, 13.790097], [6.004321, 0.87806, 13.087487], [5.977303, 7.092979, 12.164797], [7.978545, -0.000964, 11.197919], [3.985837, 6.253666, 10.396474], [5.988771, 8.01093, 9.473166], [7.98171, 0.911344, 8.523564], [7.983372, 7.140425, 7.578777], [5.987657, 0.001671, 6.889221], [7.986971, 1.833046, 5.622667], [1.948181, 3.504701, 16.345584], [1.992213, 0.836956, 17.011477], [7.963274, 2.583878, 17.976134], [7.963383, -0.055043, 18.901947], [1.974236, 1.719391, 19.758215], [7.961879, 3.520508, 20.662073], [7.994496, 6.280434, 0.921272], [2.003486, 8.044152, 1.769929], [2.001652, 5.394757, 2.721563], [7.989821, 7.157603, 3.659746], [7.989444, 4.48803, 4.351593], [7.967318, 1.672133, 15.064219], [1.972379, 3.519926, 13.795482], [7.973467, 5.31591, 13.056823], [7.976398, 2.652197, 12.111464], [2.005537, 4.46274, 11.219605], [5.986058, 1.77612, 10.326868], [7.98106, 3.558443, 9.464922], [1.999098, 5.374338, 8.545425], [1.991917, 2.681999, 7.577202], [7.982052, 4.479981, 6.893785], [2.001051, 6.294668, 5.620189]]}, "relaxed_by_dft_angstrom": {"symbols": ["Al", "Al", "Al", "Al", "Al", "Al", "Al", "Al", "Al", "Al", "Al", "Al", "As", "Al", "Al", "Al", "Al", "Al", "Al", "Al", "Al", "Al", "Al", "Al", "Al", "Al", "Al", "Al", "Al", "Al", "Al", "Al", "Al", "Al", "Al", "Al", "Al", "Al", "Al", "Al", "Al", "Al", "Al", "Al", "Al", "Al", "Al", "Al", "Al", "Al", "Al", "Al", "Al", "Al", "Al", "Al", "Al", "Al", "Al", "Al", "Al", "Al", "Al", "Al", "Al", "Al", "Al", "Al", "Al", "Al", "Al", "Al", "Al", "Al", "Al", "Al", "Al", "Al", "Al", "Al", "Al", "Al", "Al", "Al", "Al", "Al", "Al", "Al"], "cell": [[7.9864, 0.0, 0.0], [0.0, 8.929067, 0.0], [1.963323, -0.967316, 20.647925]], "positions": [[3.970693, 7.990721, 16.268344], [3.971949, 5.328896, 16.959177], [1.987975, 7.081722, 17.941165], [1.981337, 4.430932, 18.911053], [3.967777, 6.196494, 19.742815], [9.959466, -0.947752, 20.659085], [2.003572, 1.808695, 0.917835], [3.998375, 3.57623, 1.777621], [3.999269, 0.926763, 2.716692], [2.004678, 2.694241, 3.657021], [2.004175, 0.026028, 4.345696], [1.862148, 6.065584, 15.095749], [3.980385, 8.186499, 13.778332], [1.96835, 0.884745, 13.073902], [1.985794, 7.098021, 12.161862], [3.98532, 0.035323, 11.148872], [7.97914, 6.245914, 10.351537], [1.98572, 8.006482, 9.482921], [3.987254, 0.905655, 8.508715], [3.988297, 7.133768, 7.611953], [1.991676, -0.002619, 6.890246], [3.995035, 1.842644, 5.623073], [5.98873, 3.505477, 16.347764], [5.959072, 0.838964, 17.01943], [3.969754, 2.631575, 17.97304], [3.969049, -0.037341, 18.89204], [5.963765, 1.725175, 19.762002], [3.967485, 3.520224, 20.667268], [3.999176, 6.277061, 0.919705], [5.996919, 8.042858, 1.777977], [5.994837, 5.393752, 2.721291], [3.999714, 7.16006, 3.652773], [3.9978, 4.494809, 4.358521], [3.974763, 1.829357, 15.117312], [5.98808, 3.509628, 13.790674], [3.984292, 5.363648, 13.167599], [3.984257, 2.670902, 12.148497], [5.977784, 4.470632, 11.215488], [1.986809, 1.774803, 10.33054], [3.985933, 3.542375, 9.484972], [5.981693, 5.367994, 8.54492], [5.984279, 2.672656, 7.592178], [3.9882, 4.477792, 6.908217], [5.990759, 6.305907, 5.624135], [7.96361, 7.964546, 16.32661], [7.963776, 5.298284, 17.090436], [5.951036, 7.081896, 17.940942], [5.956466, 4.430302, 18.909971], [7.96097, 6.197182, 19.766489], [5.961821, -0.946279, 20.658652], [5.996785, 1.808265, 0.919279], [7.99386, 3.575976, 1.776425], [7.994214, 0.928003, 2.717449], [5.992882, 2.697043, 3.653806], [5.99526, 0.034054, 4.34898], [6.088884, 6.064315, 15.093638], [7.97588, 8.001115, 13.778805], [5.996879, 0.882651, 13.070684], [5.983167, 7.098248, 12.16078], [7.97951, 0.008863, 11.186094], [3.985889, 6.24748, 10.373194], [5.987504, 8.006899, 9.483066], [7.980991, 0.905224, 8.518176], [7.981348, 7.137158, 7.601833], [5.984478, -0.00109, 6.891708], [7.987208, 1.839507, 5.618453], [1.954606, 3.505608, 16.348704], [1.983943, 0.838617, 17.018975], [7.962786, 2.597575, 17.976637], [7.961557, -0.047696, 18.896848], [1.972614, 1.723589, 19.760863], [7.960844, 3.51855, 20.66605], [7.99452, 6.276736, 0.922279], [2.002722, 8.040394, 1.769659], [2.005114, 5.393559, 2.721072], [7.990706, 7.161062, 3.654455], [7.994109, 4.493981, 4.351815], [7.969262, 1.673276, 15.057946], [1.979396, 3.512418, 13.790925], [7.976266, 5.316826, 13.053192], [7.978522, 2.640034, 12.120301], [1.991943, 4.471989, 11.215797], [5.984863, 1.774601, 10.329885], [7.980365, 3.552548, 9.471641], [1.991398, 5.368954, 8.544151], [1.99184, 2.671917, 7.591135], [7.981136, 4.47638, 6.895089], [1.998037, 6.301428, 5.624545]]}}, {"cell": "Σ5(210) tilt boundary with one As", "site": "in place of one Al, 0.6 Å from site 2, 6 neighbours at 2.57–2.83 Å and the next at 3.30", "energy_from_the_grain_eV": -0.542, "k_mesh": [6, 6, 3], "energy_eV": -51874.25155448359, "stress_GPa": [[0.9432, -0.0039, -0.0283], [-0.0039, 0.485, -0.0325], [-0.0283, -0.0325, -0.5989]], "total_site_moment_bohr_magnetons": 0.0, "start_made_by": "relaxation in the learned potential PET-OMat", "start_angstrom": {"symbols": ["Al", "Al", "Al", "Al", "Al", "Al", "Al", "Al", "Al", "Al", "Al", "Al", "Al", "Al", "Al", "Al", "Al", "Al", "Al", "Al", "Al", "Al", "Al", "Al", "Al", "Al", "Al", "Al", "Al", "Al", "Al", "Al", "Al", "Al", "Al", "Al", "Al", "Al", "Al", "Al", "Al", "Al", "Al", "As", "Al", "Al", "Al", "Al", "Al", "Al", "Al", "Al", "Al", "Al", "Al", "Al", "Al", "Al", "Al", "Al", "Al", "Al", "Al", "Al", "Al", "Al", "Al", "Al", "Al", "Al", "Al", "Al", "Al", "Al", "Al", "Al", "Al", "Al", "Al", "Al", "Al", "Al", "Al", "Al", "Al", "Al", "Al", "Al"], "cell": [[7.9864, 0.0, 0.0], [0.0, 8.929067, 0.0], [1.963323, -0.967316, 20.647925]], "positions": [[3.965996, 7.96685, 16.330501], [3.9688, 5.295657, 17.011743], [1.968556, 7.061977, 17.956487], [1.96675, 4.412037, 18.896974], [3.965908, 6.180021, 19.741019], [9.950401, -0.956443, 20.661029], [2.001449, 1.80776, 0.908145], [3.987012, 3.576489, 1.759379], [3.984412, 0.919244, 2.711685], [1.998854, 2.655388, 3.645679], [1.99695, -0.020149, 4.348612], [1.974814, 6.171824, 15.069478], [3.992521, 8.006071, 13.790309], [1.988203, 0.867391, 13.104539], [1.990817, 7.104977, 12.170207], [3.995785, -0.003822, 11.208038], [7.979398, 6.231169, 10.360132], [1.995205, 7.996451, 9.501961], [3.978442, 0.895969, 8.546032], [4.010072, 7.127105, 7.587825], [1.997387, -0.043203, 6.898616], [3.980957, 1.825535, 5.621446], [5.965913, 3.503051, 16.328179], [5.964415, 0.832048, 17.017448], [3.966783, 2.595455, 17.94949], [3.966874, -0.053628, 18.897391], [5.964399, 1.710593, 19.752246], [3.965373, 3.507937, 20.633581], [4.003071, 6.271168, 0.902824], [5.994915, 8.041933, 1.805007], [5.992624, 5.38833, 2.712795], [4.01069, 7.145866, 3.655163], [3.938429, 4.469971, 4.339728], [3.973856, 1.704243, 15.063064], [5.981744, 3.538846, 13.789022], [3.986894, 5.334144, 13.104558], [3.988016, 2.633634, 12.155875], [5.985488, 4.459271, 11.20913], [1.99409, 1.768468, 10.357305], [3.979889, 3.540223, 9.49345], [5.989072, 5.367793, 8.541435], [5.989131, 2.758025, 7.60574], [3.936796, 4.446175, 6.90699], [5.990129, 6.820829, 5.625984], [7.960017, 7.969014, 16.333713], [7.959923, 5.299337, 17.021152], [5.963123, 7.062087, 17.95556], [5.966463, 4.411565, 18.895082], [7.958909, 6.183676, 19.762425], [5.967217, -0.956904, 20.661215], [5.99475, 1.802733, 0.929801], [8.00147, 3.576787, 1.759618], [8.001208, 0.918855, 2.711707], [5.990972, 2.774949, 3.645528], [5.990497, 0.171145, 4.328938], [5.971061, 6.17212, 15.062116], [7.971803, 8.0052, 13.792636], [5.981944, 0.870279, 13.092548], [5.984483, 7.10498, 12.142747], [7.975738, -0.004274, 11.209197], [3.994667, 6.231165, 10.360707], [5.989063, 8.005809, 9.445137], [8.000627, 0.895465, 8.547623], [7.971315, 7.126524, 7.586869], [5.99128, 0.161172, 6.922416], [8.003179, 1.825079, 5.620912], [1.966978, 3.504149, 16.334093], [1.97125, 0.832405, 17.017588], [7.958373, 2.595849, 17.957458], [7.960182, -0.053479, 18.904092], [1.967811, 1.710729, 19.751919], [7.958598, 3.50655, 20.659478], [7.986395, 6.271777, 0.903785], [2.000509, 8.035692, 1.75355], [1.999129, 5.389812, 2.676228], [7.972215, 7.14476, 3.657763], [8.041187, 4.467575, 4.340056], [7.965818, 1.703284, 15.065512], [1.988689, 3.537094, 13.796209], [7.97603, 5.333822, 13.103603], [7.980463, 2.63345, 12.156114], [1.99271, 4.464213, 11.23441], [5.987134, 1.765842, 10.3348], [7.996636, 3.539873, 9.494477], [1.99616, 5.367931, 8.576856], [1.996738, 2.634217, 7.600496], [8.042221, 4.444825, 6.907796], [1.998286, 6.275498, 5.617261]]}, "relaxed_by_dft_angstrom": {"symbols": ["Al", "Al", "Al", "Al", "Al", "Al", "Al", "Al", "Al", "Al", "Al", "Al", "Al", "Al", "Al", "Al", "Al", "Al", "Al", "Al", "Al", "Al", "Al", "Al", "Al", "Al", "Al", "Al", "Al", "Al", "Al", "Al", "Al", "Al", "Al", "Al", "Al", "Al", "Al", "Al", "Al", "Al", "Al", "As", "Al", "Al", "Al", "Al", "Al", "Al", "Al", "Al", "Al", "Al", "Al", "Al", "Al", "Al", "Al", "Al", "Al", "Al", "Al", "Al", "Al", "Al", "Al", "Al", "Al", "Al", "Al", "Al", "Al", "Al", "Al", "Al", "Al", "Al", "Al", "Al", "Al", "Al", "Al", "Al", "Al", "Al", "Al", "Al"], "cell": [[7.9864, 0.0, 0.0], [0.0, 8.929067, 0.0], [1.963323, -0.967316, 20.647925]], "positions": [[3.966578, 7.965162, 16.33326], [3.968915, 5.297673, 17.018625], [1.968953, 7.063895, 17.954787], [1.967725, 4.417369, 18.898795], [3.965996, 6.187639, 19.746118], [9.952323, -0.958203, 20.656965], [2.00049, 1.79928, 0.908111], [3.982422, 3.566995, 1.751737], [3.985932, 0.916202, 2.701583], [2.000905, 2.668196, 3.640645], [2.001365, -0.000203, 4.350226], [1.978488, 6.160267, 15.061666], [3.990856, 8.007612, 13.793527], [1.988895, 0.876598, 13.097293], [1.991797, 7.114497, 12.168639], [3.990196, -4e-05, 11.211082], [7.982689, 6.232691, 10.365342], [1.993192, 7.989081, 9.494731], [3.979331, 0.888322, 8.547726], [4.006404, 7.11392, 7.606362], [1.993811, -0.032944, 6.897173], [3.989146, 1.863205, 5.619284], [5.964535, 3.49754, 16.331056], [5.964794, 0.828991, 17.019003], [3.967754, 2.598033, 17.95491], [3.965971, -0.047776, 18.898938], [5.962459, 1.71606, 19.750399], [3.964988, 3.506383, 20.639568], [3.995769, 6.267003, 0.899328], [5.993987, 8.042235, 1.779183], [5.994156, 5.371426, 2.675466], [4.006682, 7.143932, 3.637422], [3.955975, 4.464134, 4.338911], [3.977538, 1.700173, 15.06097], [5.984534, 3.539349, 13.79318], [3.987296, 5.339779, 13.097609], [3.988351, 2.639599, 12.163538], [5.983393, 4.466299, 11.215408], [1.992246, 1.762439, 10.36026], [3.975083, 3.529639, 9.505949], [5.98576, 5.342697, 8.575626], [5.988325, 2.731236, 7.640533], [3.94437, 4.435492, 6.914014], [5.994194, 6.879549, 5.605748], [7.963408, 7.964767, 16.329843], [7.96204, 5.298506, 17.020362], [5.964766, 7.064066, 17.954378], [5.964193, 4.417212, 18.897767], [7.957744, 6.181511, 19.753551], [5.962638, -0.957531, 20.658049], [5.994716, 1.803778, 0.910495], [8.004824, 3.566647, 1.751692], [8.001729, 0.91637, 2.702768], [5.992513, 2.757783, 3.611733], [5.992885, 0.176987, 4.323254], [5.976899, 6.16712, 15.06488], [7.975944, 8.006546, 13.789864], [5.983659, 0.870554, 13.09122], [5.98398, 7.105439, 12.154847], [7.979318, 0.000351, 11.210614], [3.98807, 6.232731, 10.364351], [5.985536, 8.005265, 9.477879], [7.99336, 0.88779, 8.549402], [7.968671, 7.115301, 7.608219], [5.987539, 0.156028, 6.925256], [7.994014, 1.86153, 5.619973], [1.971993, 3.497823, 16.335004], [1.972906, 0.83085, 17.01929], [7.958758, 2.59699, 17.953179], [7.959206, -0.051829, 18.898425], [1.967605, 1.7155, 19.749645], [7.958206, 3.507773, 20.654514], [7.992264, 6.266513, 0.900114], [2.00014, 8.025089, 1.762615], [2.001676, 5.381452, 2.679595], [7.980406, 7.145644, 3.639164], [8.031807, 4.464146, 4.336341], [7.969514, 1.691924, 15.061615], [1.988346, 3.541104, 13.796337], [7.977703, 5.340042, 13.095052], [7.980589, 2.641952, 12.159867], [1.9917, 4.468024, 11.232416], [5.984639, 1.767203, 10.354171], [7.99673, 3.530595, 9.504534], [1.992427, 5.353769, 8.576889], [1.992481, 2.638517, 7.613217], [8.029227, 4.436573, 6.910884], [1.999162, 6.295472, 5.62347]]}}, {"cell": "Σ5(210) tilt boundary with one As", "site": "in place of one Al, 0.2 Å from site 3, 11 neighbours at 2.69–3.05 Å and the next at 3.82", "energy_from_the_grain_eV": -0.432, "k_mesh": [6, 6, 3], "energy_eV": -51874.1495090544, "stress_GPa": [[1.0082, -0.0069, -0.0188], [-0.0069, 0.9123, -0.129], [-0.0188, -0.129, -0.3035]], "total_site_moment_bohr_magnetons": 0.0, "start_made_by": "relaxation in the learned potential PET-OMat", "start_angstrom": {"symbols": ["Al", "Al", "Al", "Al", "Al", "Al", "Al", "Al", "Al", "Al", "Al", "Al", "Al", "Al", "Al", "Al", "Al", "Al", "Al", "Al", "Al", "Al", "Al", "Al", "Al", "Al", "Al", "Al", "Al", "Al", "Al", "Al", "Al", "Al", "Al", "As", "Al", "Al", "Al", "Al", "Al", "Al", "Al", "Al", "Al", "Al", "Al", "Al", "Al", "Al", "Al", "Al", "Al", "Al", "Al", "Al", "Al", "Al", "Al", "Al", "Al", "Al", "Al", "Al", "Al", "Al", "Al", "Al", "Al", "Al", "Al", "Al", "Al", "Al", "Al", "Al", "Al", "Al", "Al", "Al", "Al", "Al", "Al", "Al", "Al", "Al", "Al", "Al"], "cell": [[7.9864, 0.0, 0.0], [0.0, 8.929067, 0.0], [1.963323, -0.967316, 20.647925]], "positions": [[3.970216, 7.991312, 16.333745], [3.971014, 5.329266, 17.027958], [1.973485, 7.101634, 17.9765], [1.977495, 4.437825, 18.908596], [3.969584, 6.205949, 19.760409], [9.960373, -0.926878, 20.668548], [2.005406, 1.830211, 0.921016], [4.001684, 3.595193, 1.777637], [3.999216, 0.941568, 2.722303], [2.001979, 2.70142, 3.657356], [1.999845, 0.030077, 4.347082], [1.936112, 6.202351, 15.109098], [3.981703, 8.04308, 13.800077], [1.971034, 0.857466, 13.098027], [1.977476, 7.089098, 12.135942], [3.984645, -0.058096, 11.207622], [7.979465, 6.2212, 10.314646], [1.987046, 7.986205, 9.4564], [3.98854, 0.887552, 8.537675], [3.989353, 7.118457, 7.58328], [1.999861, -0.009331, 6.885331], [3.99371, 1.825302, 5.614387], [5.971979, 3.545446, 16.321827], [5.963995, 0.871357, 17.013551], [3.969718, 2.633191, 17.95161], [3.970386, -0.017581, 18.899893], [5.965271, 1.744101, 19.755774], [3.96932, 3.532424, 20.666812], [4.001274, 6.29344, 0.923357], [5.998213, 8.05957, 1.779217], [5.995286, 5.404187, 2.722611], [3.997483, 7.166688, 3.656846], [3.995904, 4.496994, 4.35119], [3.974583, 1.756651, 15.056675], [5.955182, 3.545126, 13.776049], [3.981759, 5.392453, 13.271289], [3.983128, 2.580021, 12.128958], [5.988718, 4.437754, 11.193238], [1.989344, 1.738327, 10.335306], [3.987998, 3.534459, 9.494062], [5.993648, 5.350973, 8.512503], [5.980489, 2.655617, 7.586081], [3.989303, 4.44265, 6.89517], [5.984095, 6.286585, 5.615836], [7.963814, 8.011394, 16.347424], [7.965204, 5.332196, 17.067987], [5.9663, 7.101579, 17.975423], [5.963094, 4.438124, 18.90778], [7.962815, 6.208594, 19.773514], [5.964002, -0.927131, 20.668377], [5.998098, 1.831485, 0.923218], [7.99349, 3.592864, 1.77455], [7.992644, 0.940887, 2.723289], [5.993087, 2.702076, 3.659426], [5.992708, 0.03119, 4.347642], [6.009136, 6.202709, 15.109182], [7.973053, 7.9808, 13.79723], [5.991821, 0.857771, 13.093618], [5.98946, 7.088099, 12.134995], [7.978437, -0.023368, 11.197228], [3.986482, 6.211115, 10.328227], [5.988472, 7.986239, 9.456127], [7.981503, 0.883803, 8.51892], [7.983191, 7.123861, 7.552196], [5.979229, -0.009537, 6.88536], [7.987436, 1.822428, 5.615085], [1.969962, 3.544979, 16.321584], [1.977838, 0.871285, 17.012465], [7.962841, 2.628888, 17.950015], [7.963018, -0.018636, 18.91048], [1.973732, 1.743687, 19.754235], [7.961942, 3.533354, 20.662373], [7.995065, 6.293026, 0.924706], [2.003579, 8.05832, 1.776546], [2.003152, 5.404893, 2.722143], [7.990464, 7.165107, 3.663135], [7.990325, 4.494816, 4.343548], [7.965375, 1.706941, 15.056468], [2.007596, 3.546894, 13.776672], [7.974684, 5.317807, 13.083024], [7.977363, 2.617621, 12.150688], [1.981594, 4.438607, 11.192681], [5.982328, 1.738185, 10.334166], [7.980671, 3.516532, 9.466333], [1.98315, 5.350897, 8.512578], [1.998791, 2.655325, 7.587318], [7.982969, 4.441486, 6.881854], [2.004263, 6.286802, 5.616122]]}, "relaxed_by_dft_angstrom": {"symbols": ["Al", "Al", "Al", "Al", "Al", "Al", "Al", "Al", "Al", "Al", "Al", "Al", "Al", "Al", "Al", "Al", "Al", "Al", "Al", "Al", "Al", "Al", "Al", "Al", "Al", "Al", "Al", "Al", "Al", "Al", "Al", "Al", "Al", "Al", "Al", "As", "Al", "Al", "Al", "Al", "Al", "Al", "Al", "Al", "Al", "Al", "Al", "Al", "Al", "Al", "Al", "Al", "Al", "Al", "Al", "Al", "Al", "Al", "Al", "Al", "Al", "Al", "Al", "Al", "Al", "Al", "Al", "Al", "Al", "Al", "Al", "Al", "Al", "Al", "Al", "Al", "Al", "Al", "Al", "Al", "Al", "Al", "Al", "Al", "Al", "Al", "Al", "Al"], "cell": [[7.9864, 0.0, 0.0], [0.0, 8.929067, 0.0], [1.963323, -0.967316, 20.647925]], "positions": [[3.970107, 7.982761, 16.336139], [3.971999, 5.324212, 17.060726], [1.970469, 7.100957, 17.976574], [1.972219, 4.440752, 18.91108], [3.968425, 6.208633, 19.772105], [9.958154, -0.929659, 20.668863], [2.004292, 1.826064, 0.92766], [4.000507, 3.594387, 1.780141], [4.000588, 0.943009, 2.724708], [2.002054, 2.708413, 3.6622], [2.004416, 0.037526, 4.350173], [1.943392, 6.196566, 15.12017], [3.984139, 8.052847, 13.795053], [1.976739, 0.858846, 13.079624], [1.98075, 7.098128, 12.126974], [3.984953, -0.022907, 11.19086], [7.978924, 6.218384, 10.322235], [1.981315, 7.981738, 9.462871], [3.986576, 0.872353, 8.526318], [3.988353, 7.10792, 7.596652], [1.996725, -0.017077, 6.891187], [3.993916, 1.84449, 5.624015], [5.967618, 3.540488, 16.317161], [5.96612, 0.869381, 17.020703], [3.969647, 2.628274, 17.958938], [3.968875, -0.02213, 18.905166], [5.964458, 1.745091, 19.758684], [3.967748, 3.531327, 20.668545], [3.999877, 6.289503, 0.924803], [5.995994, 8.055382, 1.780782], [5.996984, 5.406482, 2.721108], [3.999741, 7.170842, 3.655177], [4.000255, 4.506911, 4.349412], [3.976362, 1.719473, 15.05138], [5.945159, 3.543939, 13.766918], [3.977842, 5.417577, 13.241318], [3.985003, 2.591464, 12.116566], [5.999459, 4.44316, 11.179301], [1.979611, 1.740461, 10.328261], [3.986628, 3.516413, 9.482093], [5.995242, 5.342448, 8.508456], [5.978209, 2.649419, 7.597081], [3.988093, 4.445381, 6.895918], [5.988675, 6.296086, 5.622357], [7.964114, 8.003666, 16.337952], [7.963731, 5.332072, 17.062437], [5.968766, 7.101014, 17.976035], [5.965955, 4.441104, 18.909714], [7.961266, 6.210728, 19.772912], [5.963541, -0.929467, 20.666974], [5.996496, 1.82602, 0.924045], [7.992086, 3.590716, 1.777276], [7.9928, 0.941646, 2.725734], [5.995373, 2.708072, 3.660713], [5.994654, 0.038782, 4.351188], [6.006754, 6.198112, 15.117367], [7.977532, 7.976431, 13.785352], [5.990462, 0.859281, 13.081475], [5.988879, 7.097964, 12.12774], [7.977904, -0.029691, 11.198739], [3.986325, 6.216295, 10.302146], [5.991405, 7.981705, 9.462537], [7.980155, 0.879639, 8.52342], [7.981553, 7.11704, 7.569555], [5.97938, -0.016614, 6.89213], [7.988247, 1.829547, 5.620534], [1.975277, 3.539675, 16.318609], [1.976977, 0.869206, 17.021206], [7.963356, 2.630588, 17.946264], [7.9624, -0.014866, 18.908148], [1.972422, 1.745664, 19.760948], [7.960893, 3.531533, 20.664017], [7.994214, 6.289956, 0.928235], [2.003234, 8.05526, 1.781627], [2.003441, 5.406337, 2.724147], [7.991105, 7.171621, 3.663014], [7.991817, 4.506515, 4.347345], [7.969578, 1.707698, 15.034737], [2.01913, 3.543439, 13.768014], [7.97586, 5.318492, 13.093827], [7.977554, 2.620395, 12.150748], [1.970509, 4.44284, 11.179464], [5.99133, 1.740608, 10.329554], [7.979671, 3.516449, 9.47284], [1.97844, 5.342579, 8.507927], [1.997965, 2.649499, 7.596303], [7.980988, 4.436427, 6.887413], [2.000343, 6.295597, 5.620606]]}}, {"cell": "Σ5(210) tilt boundary with one As", "site": "interstitial, 11 neighbours at 2.50–3.37 Å and the next at 3.87", "energy_from_the_grain_eV": -0.381, "k_mesh": [6, 6, 3], "energy_eV": -52414.446953426246, "stress_GPa": [[0.2232, 0.0059, -0.0306], [0.0059, 0.2119, -0.0589], [-0.0306, -0.0589, -1.3338]], "total_site_moment_bohr_magnetons": 0.0, "start_made_by": "relaxation in the learned potential PET-OMat", "start_angstrom": {"symbols": ["Al", "Al", "Al", "Al", "Al", "Al", "Al", "Al", "Al", "Al", "Al", "Al", "Al", "Al", "Al", "Al", "Al", "Al", "Al", "Al", "Al", "Al", "Al", "Al", "Al", "Al", "Al", "Al", "Al", "Al", "Al", "Al", "Al", "Al", "Al", "Al", "Al", "Al", "Al", "Al", "Al", "Al", "Al", "Al", "Al", "Al", "Al", "Al", "Al", "Al", "Al", "Al", "Al", "Al", "Al", "Al", "Al", "Al", "Al", "Al", "Al", "Al", "Al", "Al", "Al", "Al", "Al", "Al", "Al", "Al", "Al", "Al", "Al", "Al", "Al", "Al", "Al", "Al", "Al", "Al", "Al", "Al", "Al", "Al", "Al", "Al", "Al", "Al", "As"], "cell": [[7.9864, 0.0, 0.0], [0.0, 8.929067, 0.0], [1.963323, -0.967316, 20.647925]], "positions": [[3.980011, 7.97528, 16.327525], [3.978333, 5.299179, 16.992857], [1.978918, 7.057006, 17.919448], [1.977572, 4.415319, 18.878496], [3.967818, 6.180025, 19.719434], [9.962084, -0.961882, 20.58604], [2.039915, 1.818971, 0.880171], [4.003547, 3.586995, 1.761149], [4.001729, 0.919141, 2.736768], [2.030617, 2.681983, 3.636172], [1.768366, 0.039207, 4.309546], [1.976829, 6.185455, 15.06847], [3.990751, 8.020457, 13.796912], [1.99212, 0.874013, 13.127356], [1.988663, 7.110697, 12.187514], [3.993466, 0.009184, 11.227649], [7.988301, 6.253283, 10.387896], [1.99742, 8.017305, 9.513797], [3.997788, 0.902243, 8.52759], [3.997197, 7.099199, 7.83795], [1.770475, 0.026256, 6.936633], [4.005268, 2.071293, 5.621102], [5.970479, 3.500523, 16.320422], [5.969581, 0.836649, 17.007329], [3.972116, 2.597795, 17.938244], [3.975143, -0.050895, 18.881166], [5.968521, 1.722171, 19.724161], [3.964594, 3.504782, 20.624098], [4.004589, 6.243828, 0.806249], [5.995952, 8.048504, 1.741218], [6.007524, 5.369799, 2.677414], [4.002044, 7.112007, 3.422164], [3.999243, 4.562495, 4.341146], [3.98003, 1.71723, 15.068067], [5.988446, 3.546039, 13.796687], [3.9889, 5.337014, 13.154742], [3.991163, 2.646667, 12.182785], [6.001264, 4.46417, 11.240868], [2.025797, 1.784642, 10.38792], [3.996757, 3.554306, 9.49632], [6.004441, 5.355164, 8.580347], [5.967167, 2.673761, 7.613114], [4.000422, 4.552023, 6.909906], [6.123171, 6.191572, 5.6213], [7.959696, 7.974506, 16.343533], [7.964372, 5.297808, 17.002663], [5.966617, 7.063911, 17.948462], [5.969012, 4.407793, 18.857383], [7.969866, 6.180966, 19.721394], [5.968047, -0.950914, 20.642317], [5.968573, 1.820779, 0.882146], [7.997698, 3.596063, 1.719738], [7.994192, 0.976126, 2.531168], [5.971662, 2.683332, 3.636515], [6.227687, 0.040376, 4.311323], [5.980819, 6.180481, 15.074066], [7.982644, 8.007824, 13.820198], [5.987313, 0.873664, 13.123275], [5.995589, 7.109192, 12.187124], [7.987134, 0.003012, 11.281737], [3.994803, 6.208747, 10.469989], [5.995095, 8.019095, 9.512962], [7.992764, 0.969268, 8.717534], [7.991254, 7.061905, 7.661651], [6.228254, 0.032431, 6.938899], [7.996013, 1.851847, 5.621538], [1.977285, 3.50905, 16.330432], [1.979398, 0.833856, 16.996095], [7.966714, 2.596225, 17.938791], [7.964413, -0.049886, 18.887026], [1.976162, 1.710795, 19.719199], [7.972264, 3.505198, 20.623925], [7.997551, 6.284017, 0.878558], [2.011144, 8.046541, 1.740109], [1.996691, 5.36971, 2.677937], [7.994578, 7.07073, 3.582851], [7.992143, 4.413408, 4.331418], [7.970585, 1.711421, 15.075544], [1.991158, 3.547324, 13.803114], [7.982369, 5.340626, 13.12591], [7.986654, 2.638281, 12.187543], [1.986768, 4.464598, 11.243992], [5.966037, 1.784471, 10.386938], [7.990757, 3.567446, 9.532111], [1.990742, 5.352713, 8.581082], [2.032934, 2.671655, 7.609732], [7.992355, 4.402769, 6.916163], [1.878384, 6.189125, 5.624489], [3.999042, 8.32283, 5.632898]]}, "relaxed_by_dft_angstrom": {"symbols": ["Al", "Al", "Al", "Al", "Al", "Al", "Al", "Al", "Al", "Al", "Al", "Al", "Al", "Al", "Al", "Al", "Al", "Al", "Al", "Al", "Al", "Al", "Al", "Al", "Al", "Al", "Al", "Al", "Al", "Al", "Al", "Al", "Al", "Al", "Al", "Al", "Al", "Al", "Al", "Al", "Al", "Al", "Al", "Al", "Al", "Al", "Al", "Al", "Al", "Al", "Al", "Al", "Al", "Al", "Al", "Al", "Al", "Al", "Al", "Al", "Al", "Al", "Al", "Al", "Al", "Al", "Al", "Al", "Al", "Al", "Al", "Al", "Al", "Al", "Al", "Al", "Al", "Al", "Al", "Al", "Al", "Al", "Al", "Al", "Al", "Al", "Al", "Al", "As"], "cell": [[7.9864, 0.0, 0.0], [0.0, 8.929067, 0.0], [1.963323, -0.967316, 20.647925]], "positions": [[3.978093, 7.967764, 16.328939], [3.976116, 5.296935, 16.996997], [1.979314, 7.063679, 17.929363], [1.978058, 4.4218, 18.883061], [3.964976, 6.18845, 19.715943], [9.963443, -0.950479, 20.60692], [2.025681, 1.818096, 0.880003], [4.003564, 3.587984, 1.754875], [4.003379, 0.925409, 2.6866], [2.038321, 2.691603, 3.6336], [1.830613, 0.05607, 4.307231], [1.982703, 6.178597, 15.065881], [3.991574, 8.012867, 13.798417], [1.995384, 0.87626, 13.115432], [1.985519, 7.111165, 12.197917], [3.991317, 0.017262, 11.238122], [7.986683, 6.249227, 10.386498], [1.98881, 8.017977, 9.525536], [3.994412, 0.902704, 8.566115], [3.992882, 7.100258, 7.872465], [1.816264, 0.022386, 6.938706], [3.999218, 2.05183, 5.615274], [5.971515, 3.494748, 16.321258], [5.972781, 0.83188, 17.003237], [3.974137, 2.598385, 17.940669], [3.976485, -0.042739, 18.881712], [5.969062, 1.727982, 19.72267], [3.968686, 3.508819, 20.626355], [4.004722, 6.254213, 0.808038], [6.008701, 8.052229, 1.733327], [6.012412, 5.378162, 2.678202], [4.003688, 7.119018, 3.384569], [4.00239, 4.568757, 4.340971], [3.983619, 1.704389, 15.061177], [5.992074, 3.542009, 13.795969], [3.989745, 5.337792, 13.143125], [3.990969, 2.651316, 12.183399], [5.995502, 4.4704, 11.242199], [2.012442, 1.784822, 10.385451], [3.993709, 3.554985, 9.501676], [6.002551, 5.354877, 8.577709], [5.957712, 2.66716, 7.619923], [3.995802, 4.550514, 6.912092], [6.147734, 6.184402, 5.628478], [7.967798, 7.96724, 16.33841], [7.968714, 5.295509, 17.001078], [5.969486, 7.065456, 17.942179], [5.969619, 4.416931, 18.861566], [7.973973, 6.190096, 19.716616], [5.967895, -0.947122, 20.629407], [5.983366, 1.818382, 0.880422], [7.998022, 3.586906, 1.724952], [7.996795, 0.97218, 2.585012], [5.966116, 2.69184, 3.632732], [6.174084, 0.05505, 4.30764], [5.982035, 6.177277, 15.070866], [7.983775, 8.012595, 13.813681], [5.985607, 0.875526, 13.112412], [5.998006, 7.113333, 12.19624], [7.986095, 0.010529, 11.262764], [3.99214, 6.221274, 10.466863], [5.998689, 8.018915, 9.524659], [7.988282, 0.948971, 8.664015], [7.987503, 7.078547, 7.672568], [6.176877, 0.026336, 6.938023], [7.993694, 1.835106, 5.62883], [1.979234, 3.505077, 16.332291], [1.980555, 0.832029, 17.0017], [7.966994, 2.598284, 17.94168], [7.963914, -0.041315, 18.88619], [1.97688, 1.719198, 19.719965], [7.968631, 3.509285, 20.626481], [7.998774, 6.281536, 0.885692], [1.999648, 8.051687, 1.73397], [1.994811, 5.377862, 2.679792], [7.996281, 7.106042, 3.595544], [7.996256, 4.415572, 4.332375], [7.974163, 1.699951, 15.065754], [1.989578, 3.543365, 13.800518], [7.983493, 5.342598, 13.121553], [7.986145, 2.645265, 12.185952], [1.989527, 4.468449, 11.243166], [5.974441, 1.786201, 10.387755], [7.987731, 3.554562, 9.528335], [1.985954, 5.352826, 8.578414], [2.034982, 2.66472, 7.616357], [7.988956, 4.395531, 6.915684], [1.852356, 6.184863, 5.631931], [3.999123, 8.215545, 5.629476]]}}, {"cell": "clean Σ9(221) tilt boundary", "dft_version": "0.2.0", "k_mesh": [6, 6, 2], "energy_eV": -51873.95274300951, "stress_GPa": [[0.6653, -0.0, -0.0], [-0.0, 0.4298, -0.0756], [-0.0, -0.0756, -0.1205]], "total_site_moment_bohr_magnetons": 0.0, "start_made_by": "relaxation in the learned potential PET-OMat", "start_angstrom": {"symbols": ["Al", "Al", "Al", "Al", "Al", "Al", "Al", "Al", "Al", "Al", "Al", "Al", "Al", "Al", "Al", "Al", "Al", "Al", "Al", "Al", "Al", "Al", "Al", "Al", "Al", "Al", "Al", "Al", "Al", "Al", "Al", "Al", "Al", "Al", "Al", "Al", "Al", "Al", "Al", "Al", "Al", "Al", "Al", "Al", "Al", "Al", "Al", "Al", "Al", "Al", "Al", "Al", "Al", "Al", "Al", "Al", "Al", "Al", "Al", "Al", "Al", "Al", "Al", "Al", "Al", "Al", "Al", "Al", "Al", "Al", "Al", "Al", "Al", "Al", "Al", "Al", "Al", "Al", "Al", "Al", "Al", "Al", "Al", "Al", "Al", "Al", "Al", "Al", "Al", "Al", "Al", "Al", "Al", "Al", "Al", "Al"], "cell": [[8.470856, 0.0, 0.0], [0.0, 8.470856, 0.0], [-0.0, -1.976533, 22.169873]], "positions": [[0.696981, 6.234235, 17.330133], [2.10879, 0.186205, 16.924385], [0.696981, 1.96728, 18.621892], [2.10879, 4.391044, 18.980704], [0.696981, -1.683618, 19.920353], [2.10879, 0.587889, 20.543976], [0.696981, 2.988031, 21.191383], [2.10879, 5.304702, 21.759375], [0.696981, 1.185464, 0.437215], [2.10879, 3.502134, 1.005208], [0.696981, 5.902277, 1.652615], [2.10879, 8.173784, 2.276238], [0.696981, 2.099122, 3.215887], [2.10879, 4.522885, 3.574698], [0.696981, 6.30396, 5.272205], [2.10879, 0.255931, 4.866457], [0.696981, 2.575184, 16.034259], [2.10879, 4.859469, 15.412936], [0.696981, -1.197228, 14.764753], [2.10879, 1.113983, 14.130154], [0.696981, 3.473735, 13.374828], [2.10879, 5.840253, 12.779496], [0.696981, -0.286709, 12.099228], [2.10879, 2.048191, 11.437266], [0.696981, 4.441974, 10.759324], [2.10879, 6.776875, 10.097363], [0.696981, 0.649913, 9.417095], [2.10879, 3.016431, 8.821762], [0.696981, 5.376183, 8.066436], [2.10879, 7.687393, 7.431838], [0.696981, 1.630697, 6.783655], [2.10879, 3.914982, 6.162332], [3.5206, 6.234235, 17.330133], [4.932409, 0.186205, 16.924385], [3.5206, 1.96728, 18.621892], [4.932409, 4.391044, 18.980704], [3.5206, -1.683618, 19.920353], [4.932409, 0.587889, 20.543976], [3.5206, 2.988031, 21.191383], [4.932409, 5.304702, 21.759375], [3.5206, 1.185464, 0.437215], [4.932409, 3.502134, 1.005208], [3.5206, 5.902277, 1.652615], [4.932409, 8.173784, 2.276238], [3.5206, 2.099122, 3.215887], [4.932409, 4.522885, 3.574698], [3.5206, 6.30396, 5.272205], [4.932409, 0.255931, 4.866457], [3.5206, 2.575184, 16.034259], [4.932409, 4.859469, 15.412936], [3.5206, -1.197228, 14.764753], [4.932409, 1.113983, 14.130154], [3.5206, 3.473735, 13.374828], [4.932409, 5.840253, 12.779496], [3.5206, -0.286709, 12.099228], [4.932409, 2.048191, 11.437266], [3.5206, 4.441974, 10.759324], [4.932409, 6.776875, 10.097363], [3.5206, 0.649913, 9.417095], [4.932409, 3.016431, 8.821762], [3.5206, 5.376183, 8.066436], [4.932409, 7.687393, 7.431838], [3.5206, 1.630697, 6.783655], [4.932409, 3.914982, 6.162332], [6.344218, 6.234235, 17.330133], [7.756028, 0.186205, 16.924385], [6.344218, 1.96728, 18.621892], [7.756028, 4.391044, 18.980704], [6.344218, -1.683618, 19.920353], [7.756028, 0.587889, 20.543976], [6.344218, 2.988031, 21.191383], [7.756028, 5.304702, 21.759375], [6.344218, 1.185464, 0.437215], [7.756028, 3.502134, 1.005208], [6.344218, 5.902277, 1.652615], [7.756028, 8.173784, 2.276238], [6.344218, 2.099122, 3.215887], [7.756028, 4.522885, 3.574698], [6.344218, 6.30396, 5.272205], [7.756028, 0.255931, 4.866457], [6.344218, 2.575184, 16.034259], [7.756028, 4.859469, 15.412936], [6.344218, -1.197228, 14.764753], [7.756028, 1.113983, 14.130154], [6.344218, 3.473735, 13.374828], [7.756028, 5.840253, 12.779496], [6.344218, -0.286709, 12.099228], [7.756028, 2.048191, 11.437266], [6.344218, 4.441974, 10.759324], [7.756028, 6.776875, 10.097363], [6.344218, 0.649913, 9.417095], [7.756028, 3.016431, 8.821762], [6.344218, 5.376183, 8.066436], [7.756028, 7.687393, 7.431838], [6.344218, 1.630697, 6.783655], [7.756028, 3.914982, 6.162332]]}, "relaxed_by_dft_angstrom": {"symbols": ["Al", "Al", "Al", "Al", "Al", "Al", "Al", "Al", "Al", "Al", "Al", "Al", "Al", "Al", "Al", "Al", "Al", "Al", "Al", "Al", "Al", "Al", "Al", "Al", "Al", "Al", "Al", "Al", "Al", "Al", "Al", "Al", "Al", "Al", "Al", "Al", "Al", "Al", "Al", "Al", "Al", "Al", "Al", "Al", "Al", "Al", "Al", "Al", "Al", "Al", "Al", "Al", "Al", "Al", "Al", "Al", "Al", "Al", "Al", "Al", "Al", "Al", "Al", "Al", "Al", "Al", "Al", "Al", "Al", "Al", "Al", "Al", "Al", "Al", "Al", "Al", "Al", "Al", "Al", "Al", "Al", "Al", "Al", "Al", "Al", "Al", "Al", "Al", "Al", "Al", "Al", "Al", "Al", "Al", "Al", "Al"], "cell": [[8.470856, 0.0, 0.0], [0.0, 8.470856, 0.0], [0.0, -1.976533, 22.169873]], "positions": [[0.696981, 6.229001, 17.336479], [2.10879, 0.177222, 16.872557], [0.696981, 1.940327, 18.605692], [2.10879, 4.371226, 19.00581], [0.696981, -1.684727, 19.921226], [2.10879, 0.599334, 20.554629], [0.696981, 2.985345, 21.175423], [2.10879, 5.308832, 21.767718], [0.696981, 1.181334, 0.428872], [2.10879, 3.50482, 1.021167], [0.696981, 5.890831, 1.641961], [2.10879, 8.174893, 2.275364], [0.696981, 2.118939, 3.190781], [2.10879, 4.549839, 3.590899], [0.696981, 6.312944, 5.324033], [2.10879, 0.261165, 4.860111], [0.696981, 2.576846, 16.02574], [2.10879, 4.871409, 15.406802], [0.696981, -1.206397, 14.759712], [2.10879, 1.113511, 14.11714], [0.696981, 3.477314, 13.383515], [2.10879, 5.834682, 12.773413], [0.696981, -0.284554, 12.097152], [2.10879, 2.055143, 11.438552], [0.696981, 4.435023, 10.758039], [2.10879, 6.774719, 10.099438], [0.696981, 0.655483, 9.423177], [2.10879, 3.012851, 8.813076], [0.696981, 5.376655, 8.079451], [2.10879, 7.696562, 7.436878], [0.696981, 1.618757, 6.789789], [2.10879, 3.913319, 6.170851], [3.5206, 6.229001, 17.336479], [4.932409, 0.177222, 16.872557], [3.5206, 1.940327, 18.605692], [4.932409, 4.371226, 19.00581], [3.5206, -1.684727, 19.921226], [4.932409, 0.599334, 20.554629], [3.5206, 2.985345, 21.175423], [4.932409, 5.308832, 21.767718], [3.5206, 1.181334, 0.428872], [4.932409, 3.50482, 1.021167], [3.5206, 5.890831, 1.641961], [4.932409, 8.174893, 2.275364], [3.5206, 2.118939, 3.190781], [4.932409, 4.549839, 3.590899], [3.5206, 6.312944, 5.324033], [4.932409, 0.261165, 4.860111], [3.5206, 2.576846, 16.02574], [4.932409, 4.871409, 15.406802], [3.5206, -1.206397, 14.759712], [4.932409, 1.113511, 14.11714], [3.5206, 3.477314, 13.383515], [4.932409, 5.834682, 12.773413], [3.5206, -0.284554, 12.097152], [4.932409, 2.055143, 11.438552], [3.5206, 4.435023, 10.758039], [4.932409, 6.774719, 10.099438], [3.5206, 0.655483, 9.423177], [4.932409, 3.012851, 8.813076], [3.5206, 5.376655, 8.079451], [4.932409, 7.696562, 7.436878], [3.5206, 1.618757, 6.789789], [4.932409, 3.913319, 6.170851], [6.344218, 6.229001, 17.336479], [7.756028, 0.177222, 16.872557], [6.344218, 1.940327, 18.605692], [7.756028, 4.371226, 19.00581], [6.344218, -1.684727, 19.921226], [7.756028, 0.599334, 20.554629], [6.344218, 2.985345, 21.175423], [7.756028, 5.308832, 21.767718], [6.344218, 1.181334, 0.428872], [7.756028, 3.50482, 1.021167], [6.344218, 5.890831, 1.641961], [7.756028, 8.174893, 2.275364], [6.344218, 2.118939, 3.190781], [7.756028, 4.549839, 3.590899], [6.344218, 6.312944, 5.324033], [7.756028, 0.261165, 4.860111], [6.344218, 2.576846, 16.02574], [7.756028, 4.871409, 15.406802], [6.344218, -1.206397, 14.759712], [7.756028, 1.113511, 14.11714], [6.344218, 3.477314, 13.383515], [7.756028, 5.834682, 12.773413], [6.344218, -0.284554, 12.097152], [7.756028, 2.055143, 11.438552], [6.344218, 4.435023, 10.758039], [7.756028, 6.774719, 10.099438], [6.344218, 0.655483, 9.423177], [7.756028, 3.012851, 8.813076], [6.344218, 5.376655, 8.079451], [7.756028, 7.696562, 7.436878], [6.344218, 1.618757, 6.789789], [7.756028, 3.913319, 6.170851]]}}, {"cell": "Σ9(221) tilt boundary with one As", "site": "interstitial, with like sites only 2.81 Å apart, 6 neighbours at 2.45–2.94 Å and the next at 3.43", "energy_from_the_grain_eV": -0.577, "k_mesh": [6, 6, 2], "energy_eV": -56738.341960971964, "stress_GPa": [[-0.3209, -0.0, -0.0], [-0.0, -0.9418, -0.0977], [-0.0, -0.0977, -1.7295]], "total_site_moment_bohr_magnetons": 0.0, "start_made_by": "relaxation in the learned potential PET-OMat", "start_angstrom": {"symbols": ["Al", "Al", "Al", "Al", "Al", "Al", "Al", "Al", "Al", "Al", "Al", "Al", "Al", "Al", "Al", "Al", "Al", "Al", "Al", "Al", "Al", "Al", "Al", "Al", "Al", "Al", "Al", "Al", "Al", "Al", "Al", "Al", "Al", "Al", "Al", "Al", "Al", "Al", "Al", "Al", "Al", "Al", "Al", "Al", "Al", "Al", "Al", "Al", "Al", "Al", "Al", "Al", "Al", "Al", "Al", "Al", "Al", "Al", "Al", "Al", "Al", "Al", "Al", "Al", "Al", "Al", "Al", "Al", "Al", "Al", "Al", "Al", "Al", "Al", "Al", "Al", "Al", "Al", "Al", "Al", "Al", "Al", "Al", "Al", "Al", "Al", "Al", "Al", "Al", "Al", "Al", "Al", "Al", "Al", "Al", "Al", "As"], "cell": [[8.470856, 0.0, 0.0], [0.0, 8.470856, 0.0], [0.0, -1.976533, 22.169873]], "positions": [[0.696328, 6.287418, 17.316538], [2.052931, 0.18731, 16.584358], [0.709532, 1.666968, 18.617256], [1.438138, 4.48679, 19.340285], [0.675858, -1.463845, 19.937057], [2.103228, 0.673688, 20.783092], [0.681756, 2.958563, 21.324108], [2.102127, 5.397327, 21.822768], [0.692129, 1.205064, 0.531328], [2.117403, 3.540962, 1.176392], [0.693482, 5.964079, 1.662777], [2.113114, 8.210464, 2.344782], [0.702785, 2.215246, 3.343773], [2.112169, 4.695262, 3.634437], [0.69837, 6.345668, 5.399886], [2.110357, 0.276311, 4.897581], [0.720698, 2.550519, 15.954615], [2.118266, 4.898674, 15.364645], [0.683673, -1.240287, 14.655747], [2.103916, 1.105982, 13.975959], [0.697417, 3.480515, 13.351313], [2.109097, 5.813376, 12.71725], [0.695599, -0.291017, 12.033696], [2.110077, 2.061806, 11.380243], [0.699602, 4.423695, 10.719843], [2.109554, 6.761713, 10.067393], [0.696171, 0.656383, 9.404219], [2.108763, 3.014513, 8.782088], [0.697908, 5.364035, 8.062449], [2.109008, 7.701255, 7.453573], [0.696886, 1.620224, 6.795622], [2.108346, 3.891757, 6.145879], [3.521074, 6.372089, 17.348747], [4.989216, 0.18731, 16.584358], [3.521074, 1.210098, 18.593185], [5.604009, 4.48679, 19.340285], [3.521074, -1.578355, 19.970891], [4.938919, 0.673688, 20.783092], [3.521074, 3.057385, 21.095099], [4.940021, 5.397327, 21.822768], [3.521074, 1.223741, 0.534909], [4.924744, 3.540962, 1.176392], [3.521074, 5.930741, 1.613698], [4.929034, 8.210464, 2.344782], [3.521074, 2.215352, 3.34012], [4.929978, 4.695262, 3.634437], [3.521074, 6.345574, 5.400528], [4.931791, 0.276311, 4.897581], [3.521074, 2.519233, 15.935799], [4.923882, 4.898674, 15.364645], [3.521074, -1.230101, 14.67404], [4.938231, 1.105982, 13.975959], [3.521074, 3.475093, 13.347364], [4.933051, 5.813376, 12.71725], [3.521074, -0.303042, 12.033742], [4.93207, 2.061806, 11.380243], [3.521074, 4.426806, 10.720796], [4.932594, 6.761713, 10.067393], [3.521074, 0.655588, 9.401733], [4.933384, 3.014513, 8.782088], [3.521074, 5.362437, 8.059751], [4.93314, 7.701255, 7.453573], [3.521074, 1.622443, 6.796329], [4.933801, 3.891757, 6.145879], [6.345819, 6.287418, 17.316538], [7.756502, 0.134615, 16.721843], [6.332616, 1.666968, 18.617256], [7.756502, 3.904022, 17.894031], [6.36629, -1.463845, 19.937057], [7.756502, 0.708536, 20.761984], [6.360391, 2.958563, 21.324108], [7.756502, 5.358431, 21.705269], [6.350018, 1.205064, 0.531328], [7.756502, 3.50923, 1.224621], [6.348665, 5.964079, 1.662777], [7.756502, 8.211907, 2.327327], [6.339363, 2.215246, 3.343773], [7.756502, 4.688433, 3.6509], [6.343778, 6.345668, 5.399886], [7.756502, 0.274272, 4.887971], [6.32145, 2.550519, 15.954615], [7.756502, 4.900069, 15.308378], [6.358474, -1.240287, 14.655747], [7.756502, 1.114186, 14.052717], [6.344731, 3.480515, 13.351313], [7.756502, 5.824705, 12.682834], [6.346548, -0.291017, 12.033696], [7.756502, 2.060719, 11.407813], [6.342546, 4.423695, 10.719843], [7.756502, 6.763373, 10.058824], [6.345977, 0.656383, 9.404219], [7.756502, 3.010051, 8.790809], [6.344239, 5.364035, 8.062449], [7.756502, 7.703352, 7.44606], [6.345262, 1.620224, 6.795622], [7.756502, 3.891084, 6.159173], [3.521074, 3.75726, 18.232513]]}, "relaxed_by_dft_angstrom": {"symbols": ["Al", "Al", "Al", "Al", "Al", "Al", "Al", "Al", "Al", "Al", "Al", "Al", "Al", "Al", "Al", "Al", "Al", "Al", "Al", "Al", "Al", "Al", "Al", "Al", "Al", "Al", "Al", "Al", "Al", "Al", "Al", "Al", "Al", "Al", "Al", "Al", "Al", "Al", "Al", "Al", "Al", "Al", "Al", "Al", "Al", "Al", "Al", "Al", "Al", "Al", "Al", "Al", "Al", "Al", "Al", "Al", "Al", "Al", "Al", "Al", "Al", "Al", "Al", "Al", "Al", "Al", "Al", "Al", "Al", "Al", "Al", "Al", "Al", "Al", "Al", "Al", "Al", "Al", "Al", "Al", "Al", "Al", "Al", "Al", "Al", "Al", "Al", "Al", "Al", "Al", "Al", "Al", "Al", "Al", "Al", "Al", "As"], "cell": [[8.470856, 0.0, 0.0], [0.0, 8.470856, 0.0], [0.0, -1.976533, 22.169873]], "positions": [[0.689726, 6.294649, 17.302958], [2.069212, 0.177646, 16.636277], [0.701967, 1.662936, 18.629634], [1.444724, 4.517062, 19.305389], [0.674952, -1.461989, 19.939488], [2.093598, 0.67025, 20.778684], [0.680111, 2.978746, 21.328415], [2.099627, 5.411809, 21.811566], [0.693129, 1.232389, 0.543944], [2.11683, 3.559236, 1.163026], [0.694699, 5.98516, 1.675154], [2.113907, 8.231822, 2.336662], [0.70193, 2.212934, 3.369826], [2.111766, 4.686642, 3.619007], [0.699082, 6.327396, 5.379351], [2.111729, 0.253455, 4.89906], [0.717143, 2.534806, 15.963466], [2.10405, 4.88248, 15.357912], [0.686201, -1.232291, 14.656668], [2.111309, 1.107306, 13.998548], [0.69761, 3.476106, 13.342387], [2.109629, 5.817276, 12.716006], [0.699407, -0.293728, 12.035458], [2.110515, 2.05494, 11.381715], [0.700756, 4.420323, 10.720393], [2.109176, 6.758012, 10.064914], [0.696038, 0.651553, 9.403829], [2.108545, 3.009391, 8.77889], [0.697556, 5.355229, 8.05669], [2.107236, 7.693119, 7.451761], [0.696281, 1.612729, 6.78623], [2.108259, 3.879818, 6.130636], [3.521074, 6.338712, 17.327963], [4.972936, 0.177646, 16.636277], [3.521074, 1.215593, 18.618461], [5.597424, 4.517062, 19.305389], [3.521074, -1.543605, 19.949305], [4.948549, 0.67025, 20.778684], [3.521074, 3.063411, 21.123526], [4.942521, 5.411809, 21.811566], [3.521074, 1.241285, 0.540292], [4.925318, 3.559236, 1.163026], [3.521074, 5.958151, 1.621674], [4.928241, 8.231822, 2.336662], [3.521074, 2.208538, 3.363897], [4.930382, 4.686642, 3.619007], [3.521074, 6.327624, 5.380412], [4.930418, 0.253455, 4.89906], [3.521074, 2.526917, 15.971324], [4.938098, 4.88248, 15.357912], [3.521074, -1.234023, 14.674746], [4.930839, 1.107306, 13.998548], [3.521074, 3.470717, 13.349308], [4.932519, 5.817276, 12.716006], [3.521074, -0.305747, 12.031286], [4.931633, 2.05494, 11.381715], [3.521074, 4.423482, 10.723924], [4.932972, 6.758012, 10.064914], [3.521074, 0.650747, 9.403549], [4.933603, 3.009391, 8.77889], [3.521074, 5.355143, 8.052869], [4.934912, 7.693119, 7.451761], [3.521074, 1.614163, 6.78739], [4.933888, 3.879818, 6.130636], [6.352421, 6.294649, 17.302958], [7.756502, 0.146443, 16.730314], [6.34018, 1.662936, 18.629634], [7.756502, 3.905907, 17.870608], [6.367196, -1.461989, 19.939488], [7.756502, 0.704168, 20.764665], [6.362037, 2.978746, 21.328415], [7.756502, 5.3747, 21.723667], [6.349018, 1.232389, 0.543944], [7.756502, 3.534679, 1.20902], [6.347449, 5.98516, 1.675154], [7.756502, 8.232586, 2.318589], [6.340217, 2.212934, 3.369826], [7.756502, 4.678497, 3.641657], [6.343065, 6.327396, 5.379351], [7.756502, 0.255052, 4.886382], [6.325004, 2.534806, 15.963466], [7.756502, 4.885224, 15.310405], [6.355946, -1.232291, 14.656668], [7.756502, 1.115874, 14.047977], [6.344537, 3.476106, 13.342387], [7.756502, 5.827381, 12.684604], [6.34274, -0.293728, 12.035458], [7.756502, 2.055183, 11.404563], [6.341392, 4.420323, 10.720393], [7.756502, 6.757629, 10.058871], [6.34611, 0.651553, 9.403829], [7.756502, 3.004725, 8.787267], [6.344592, 5.355229, 8.05669], [7.756502, 7.69274, 7.443006], [6.345867, 1.612729, 6.78623], [7.756502, 3.885251, 6.150048], [3.521074, 3.738594, 18.262247]]}}, {"cell": "Σ9(221) tilt boundary with one As", "site": "in place of one Al, 0.2 Å from site 2, with like sites only 2.82 Å apart, 8 neighbours at 2.66–2.85 Å and the next at 3.24", "energy_from_the_grain_eV": -0.486, "k_mesh": [6, 6, 2], "energy_eV": -56197.960531471894, "stress_GPa": [[0.5281, -0.0, -0.0], [-0.0, 0.2155, -0.0611], [-0.0, -0.0611, 0.0664]], "total_site_moment_bohr_magnetons": 0.0, "start_made_by": "relaxation in the learned potential PET-OMat", "start_angstrom": {"symbols": ["Al", "Al", "Al", "Al", "Al", "Al", "Al", "Al", "Al", "Al", "Al", "Al", "Al", "Al", "Al", "Al", "Al", "Al", "Al", "Al", "Al", "Al", "Al", "Al", "Al", "Al", "Al", "Al", "Al", "Al", "Al", "Al", "Al", "Al", "Al", "Al", "Al", "Al", "Al", "Al", "Al", "Al", "Al", "Al", "Al", "Al", "Al", "Al", "Al", "Al", "Al", "Al", "Al", "Al", "Al", "Al", "Al", "Al", "Al", "Al", "Al", "Al", "Al", "Al", "Al", "Al", "Al", "Al", "Al", "Al", "Al", "Al", "Al", "Al", "Al", "As", "Al", "Al", "Al", "Al", "Al", "Al", "Al", "Al", "Al", "Al", "Al", "Al", "Al", "Al", "Al", "Al", "Al", "Al", "Al", "Al"], "cell": [[8.470856, 0.0, 0.0], [0.0, 8.470856, 0.0], [0.0, -1.976533, 22.169873]], "positions": [[0.702092, 6.225265, 17.339521], [2.111642, 0.173973, 16.879894], [0.697656, 1.93898, 18.601634], [2.105299, 4.383799, 19.037923], [0.69634, -1.655373, 19.926312], [2.116995, 0.623339, 20.558782], [0.698733, 2.974832, 21.173673], [2.093103, 5.339346, 21.790898], [0.708594, 1.211113, 0.447587], [2.119612, 3.513618, 1.045931], [0.717705, 5.878506, 1.601581], [2.12219, 8.221614, 2.289094], [0.70617, 2.232295, 3.313494], [2.113831, 4.641674, 3.600399], [0.698511, 6.319542, 5.39205], [2.106027, 0.248863, 4.861076], [0.69883, 2.568379, 16.021425], [2.111555, 4.866013, 15.408834], [0.697895, -1.213445, 14.763379], [2.109921, 1.104906, 14.115], [0.698056, 3.470568, 13.382665], [2.10973, 5.827281, 12.774975], [0.697648, -0.294156, 12.096035], [2.109858, 2.047111, 11.437064], [0.697803, 4.424494, 10.757623], [2.109652, 6.762661, 10.099477], [0.69752, 0.650083, 9.42555], [2.106834, 3.001064, 8.803037], [0.696895, 5.35999, 8.078706], [2.109016, 7.694, 7.450572], [0.685887, 1.600088, 6.773495], [2.109898, 3.885263, 6.153645], [3.521544, 6.222659, 17.352848], [4.931445, 0.173973, 16.879894], [3.521544, 1.959135, 18.611064], [4.937789, 4.383799, 19.037923], [3.521544, -1.672739, 19.944193], [4.926092, 0.623339, 20.558782], [3.521544, 3.018083, 21.190826], [4.949984, 5.339346, 21.790898], [3.521544, 1.212228, 0.441715], [4.923476, 3.513618, 1.045931], [3.521544, 5.936709, 1.637823], [4.920898, 8.221614, 2.289094], [3.521544, 2.176922, 3.250938], [4.929256, 4.641674, 3.600399], [3.521544, 6.31183, 5.386683], [4.937061, 0.248863, 4.861076], [3.521544, 2.567426, 16.023184], [4.931532, 4.866013, 15.408834], [3.521544, -1.213717, 14.766071], [4.933166, 1.104906, 14.115], [3.521544, 3.470028, 13.383456], [4.933358, 5.827281, 12.774975], [3.521544, -0.294582, 12.098674], [4.933229, 2.047111, 11.437064], [3.521544, 4.42268, 10.758601], [4.933436, 6.762661, 10.099477], [3.521544, 0.649015, 9.428382], [4.936254, 3.001064, 8.803037], [3.521544, 5.357429, 8.082015], [4.934072, 7.694, 7.450572], [3.521544, 1.602305, 6.789352], [4.93319, 3.885263, 6.153645], [6.340996, 6.225265, 17.339521], [7.756972, 0.171014, 16.876039], [6.345432, 1.93898, 18.601634], [7.756972, 4.366975, 18.972261], [6.346747, -1.655373, 19.926312], [7.756972, 0.615303, 20.576717], [6.344354, 2.974832, 21.173673], [7.756972, 5.279823, 21.692346], [6.334493, 1.211113, 0.447587], [7.756972, 3.493175, 1.074875], [6.325382, 5.878506, 1.601581], [7.756972, 8.100467, 2.180456], [6.336918, 2.232295, 3.313494], [7.756972, 4.655699, 3.6016], [6.344576, 6.319542, 5.39205], [7.756972, 0.231793, 4.757778], [6.344257, 2.568379, 16.021425], [7.756972, 4.864627, 15.409391], [6.345192, -1.213445, 14.763379], [7.756972, 1.104828, 14.115602], [6.345032, 3.470568, 13.382665], [7.756972, 5.827625, 12.773879], [6.34544, -0.294156, 12.096035], [7.756972, 2.047691, 11.439419], [6.345284, 4.424494, 10.757623], [7.756972, 6.764992, 10.092336], [6.345567, 0.650083, 9.42555], [7.756972, 3.003863, 8.807131], [6.346193, 5.35999, 8.078706], [7.756972, 7.705367, 7.434072], [6.3572, 1.600088, 6.773495], [7.756972, 3.891978, 6.152727]]}, "relaxed_by_dft_angstrom": {"symbols": ["Al", "Al", "Al", "Al", "Al", "Al", "Al", "Al", "Al", "Al", "Al", "Al", "Al", "Al", "Al", "Al", "Al", "Al", "Al", "Al", "Al", "Al", "Al", "Al", "Al", "Al", "Al", "Al", "Al", "Al", "Al", "Al", "Al", "Al", "Al", "Al", "Al", "Al", "Al", "Al", "Al", "Al", "Al", "Al", "Al", "Al", "Al", "Al", "Al", "Al", "Al", "Al", "Al", "Al", "Al", "Al", "Al", "Al", "Al", "Al", "Al", "Al", "Al", "Al", "Al", "Al", "Al", "Al", "Al", "Al", "Al", "Al", "Al", "Al", "Al", "As", "Al", "Al", "Al", "Al", "Al", "Al", "Al", "Al", "Al", "Al", "Al", "Al", "Al", "Al", "Al", "Al", "Al", "Al", "Al", "Al"], "cell": [[8.470856, 0.0, 0.0], [0.0, 8.470856, 0.0], [0.0, -1.976533, 22.169873]], "positions": [[0.703713, 6.217136, 17.341569], [2.112704, 0.17118, 16.884655], [0.703187, 1.939377, 18.612977], [2.109923, 4.380596, 19.037958], [0.692741, -1.643725, 19.926673], [2.10791, 0.6227, 20.587965], [0.699243, 2.983446, 21.180291], [2.108058, 5.335666, 21.766556], [0.699553, 1.211322, 0.462763], [2.112467, 3.51842, 1.054974], [0.724807, 5.886249, 1.606079], [2.130857, 8.222806, 2.28059], [0.709312, 2.244716, 3.331039], [2.115272, 4.641791, 3.592875], [0.70155, 6.314846, 5.37548], [2.106636, 0.240657, 4.857426], [0.697305, 2.569734, 16.032539], [2.109662, 4.86515, 15.404151], [0.698283, -1.210075, 14.769096], [2.108579, 1.108897, 14.121263], [0.69686, 3.468522, 13.382815], [2.11, 5.827952, 12.774303], [0.697812, -0.292195, 12.097049], [2.108926, 2.047834, 11.436215], [0.698432, 4.425309, 10.757476], [2.111211, 6.766096, 10.097843], [0.696867, 0.649051, 9.423565], [2.107669, 3.000546, 8.800322], [0.696986, 5.358261, 8.074753], [2.10992, 7.694087, 7.449585], [0.68736, 1.599589, 6.768673], [2.107305, 3.883943, 6.145099], [3.521544, 6.212957, 17.346278], [4.930384, 0.17118, 16.884655], [3.521544, 1.942349, 18.617555], [4.933165, 4.380596, 19.037958], [3.521544, -1.646292, 19.927029], [4.935178, 0.6227, 20.587965], [3.521544, 3.00075, 21.195106], [4.935029, 5.335666, 21.766556], [3.521544, 1.21618, 0.443575], [4.930621, 3.51842, 1.054974], [3.521544, 5.933272, 1.623825], [4.912231, 8.222806, 2.28059], [3.521544, 2.177567, 3.256118], [4.927815, 4.641791, 3.592875], [3.521544, 6.301825, 5.382394], [4.936451, 0.240657, 4.857426], [3.521544, 2.572659, 16.031866], [4.933426, 4.86515, 15.404151], [3.521544, -1.211431, 14.765114], [4.934509, 1.108897, 14.121263], [3.521544, 3.464661, 13.384057], [4.933087, 5.827952, 12.774303], [3.521544, -0.292935, 12.10045], [4.934162, 2.047834, 11.436215], [3.521544, 4.422325, 10.757063], [4.931876, 6.766096, 10.097843], [3.521544, 0.652275, 9.425283], [4.935419, 3.000546, 8.800322], [3.521544, 5.355534, 8.080783], [4.933167, 7.694087, 7.449585], [3.521544, 1.606613, 6.777921], [4.935783, 3.883943, 6.145099], [6.339375, 6.217136, 17.341569], [7.756972, 0.169095, 16.887595], [6.339901, 1.939377, 18.612977], [7.756972, 4.365179, 18.975183], [6.350347, -1.643725, 19.926673], [7.756972, 0.618189, 20.582569], [6.343845, 2.983446, 21.180291], [7.756972, 5.287671, 21.685551], [6.343535, 1.211322, 0.462763], [7.756972, 3.50973, 1.065123], [6.318281, 5.886249, 1.606079], [7.756972, 8.044314, 2.17445], [6.333775, 2.244716, 3.331039], [7.756972, 4.657543, 3.597365], [6.341537, 6.314846, 5.37548], [7.756972, 0.233006, 4.747169], [6.345782, 2.569734, 16.032539], [7.756972, 4.865103, 15.404786], [6.344804, -1.210075, 14.769096], [7.756972, 1.106352, 14.122479], [6.346228, 3.468522, 13.382815], [7.756972, 5.830092, 12.774659], [6.345276, -0.292195, 12.097049], [7.756972, 2.046769, 11.436338], [6.344655, 4.425309, 10.757476], [7.756972, 6.765024, 10.090276], [6.346221, 0.649051, 9.423565], [7.756972, 3.000996, 8.806422], [6.346102, 5.358261, 8.074753], [7.756972, 7.704098, 7.428333], [6.355727, 1.599589, 6.768673], [7.756972, 3.890771, 6.143166]]}}, {"cell": "Σ9(221) tilt boundary with one As", "site": "interstitial, with like sites only 2.81 Å apart, 6 neighbours at 2.45–2.91 Å and the next at 3.46", "energy_from_the_grain_eV": -0.451, "k_mesh": [6, 6, 2], "energy_eV": -56738.19847398268, "stress_GPa": [[-0.3521, -0.0, -0.0], [-0.0, -0.9978, -0.0695], [-0.0, -0.0695, -1.8462]], "total_site_moment_bohr_magnetons": 0.0, "start_made_by": "relaxation in the learned potential PET-OMat", "start_angstrom": {"symbols": ["Al", "Al", "Al", "Al", "Al", "Al", "Al", "Al", "Al", "Al", "Al", "Al", "Al", "Al", "Al", "Al", "Al", "Al", "Al", "Al", "Al", "Al", "Al", "Al", "Al", "Al", "Al", "Al", "Al", "Al", "Al", "Al", "Al", "Al", "Al", "Al", "Al", "Al", "Al", "Al", "Al", "Al", "Al", "Al", "Al", "Al", "Al", "Al", "Al", "Al", "Al", "Al", "Al", "Al", "Al", "Al", "Al", "Al", "Al", "Al", "Al", "Al", "Al", "Al", "Al", "Al", "Al", "Al", "Al", "Al", "Al", "Al", "Al", "Al", "Al", "Al", "Al", "Al", "Al", "Al", "Al", "Al", "Al", "Al", "Al", "Al", "Al", "Al", "Al", "Al", "Al", "Al", "Al", "Al", "Al", "Al", "As"], "cell": [[8.470856, 0.0, 0.0], [0.0, 8.470856, 0.0], [0.0, -1.976533, 22.169873]], "positions": [[0.69842, 6.206828, 17.317642], [2.109264, 0.155404, 16.899758], [0.699506, 1.95439, 18.58462], [2.109264, 4.375126, 18.980877], [0.696149, -1.687285, 19.862592], [2.109264, 0.610158, 20.487645], [0.698102, 3.01651, 21.12135], [2.109264, 5.32508, 21.732155], [0.69213, 1.194992, 0.290112], [2.109264, 3.539275, 0.930322], [0.711383, 5.8799, 1.60295], [2.109264, 8.239545, 2.200135], [0.63552, 2.139834, 2.874406], [2.109264, 4.431741, 3.607877], [0.037801, 6.177469, 5.630231], [2.109264, 1.056771, 4.836353], [0.69678, 2.548351, 16.026493], [2.109264, 4.840398, 15.422551], [0.698289, -1.227896, 14.787799], [2.109264, 1.083834, 14.148655], [0.696906, 3.456968, 13.420721], [2.109264, 5.810428, 12.811082], [0.695751, -0.329196, 12.151564], [2.109264, 2.031782, 11.514079], [0.698423, 4.41626, 10.821937], [2.109264, 6.739534, 10.125884], [0.70995, 0.613726, 9.552728], [2.109264, 3.000098, 8.907447], [0.68838, 5.322677, 8.136191], [2.109264, 7.630425, 7.355287], [0.698468, 1.558616, 7.021484], [2.109264, 3.846773, 6.224242], [3.520109, 6.206828, 17.317642], [4.931788, 0.154067, 16.905097], [3.519022, 1.95439, 18.58462], [4.929579, 4.374971, 18.976944], [3.52238, -1.687285, 19.862592], [4.935307, 0.601741, 20.481696], [3.520426, 3.01651, 21.12135], [4.930846, 5.32109, 21.744455], [3.526399, 1.194992, 0.290112], [4.947669, 3.547901, 0.907037], [3.507146, 5.8799, 1.60295], [4.9062, 8.208546, 2.222601], [3.583008, 2.139834, 2.874406], [4.935795, 4.508555, 3.548514], [4.180727, 6.177469, 5.630231], [4.909717, 0.570614, 4.874878], [3.521748, 2.548351, 16.026493], [4.93479, 4.841655, 15.428504], [3.52024, -1.227896, 14.787799], [4.932016, 1.083351, 14.147021], [3.521622, 3.456968, 13.420721], [4.933962, 5.807503, 12.822024], [3.522778, -0.329196, 12.151564], [4.927317, 2.036322, 11.508613], [3.520106, 4.41626, 10.821937], [4.936854, 6.723115, 10.145201], [3.508578, 0.613726, 9.552728], [4.939396, 3.016382, 8.898254], [3.530148, 5.322677, 8.136191], [4.951693, 7.729597, 7.579695], [3.52006, 1.558616, 7.021484], [4.95758, 3.672905, 6.143931], [6.344692, 6.209702, 17.333207], [7.757596, 0.154067, 16.905097], [6.344692, 1.953988, 18.573125], [7.759806, 4.374971, 18.976944], [6.344692, -1.688165, 19.897389], [7.754077, 0.601741, 20.481696], [6.344692, 3.011701, 21.085042], [7.758538, 5.32109, 21.744455], [6.344692, 1.188769, 0.375315], [7.741715, 3.547901, 0.907037], [6.344692, 5.88422, 1.546117], [7.783184, 8.208546, 2.222601], [6.344692, 2.180955, 3.043587], [7.753589, 4.508555, 3.548514], [6.344692, 6.834411, 4.194661], [7.779667, 0.570614, 4.874878], [6.344692, 2.548977, 16.020579], [7.754594, 4.841655, 15.428504], [6.344692, -1.228034, 14.79786], [7.757369, 1.083351, 14.147021], [6.344692, 3.457488, 13.413954], [7.755422, 5.807503, 12.822024], [6.344692, -0.326332, 12.165729], [7.762068, 2.036322, 11.508613], [6.344692, 4.425136, 10.804199], [7.752531, 6.723115, 10.145201], [6.344692, 0.640199, 9.596641], [7.749988, 3.016382, 8.898254], [6.344692, 5.333567, 7.993618], [7.737691, 7.729597, 7.579695], [6.344692, 1.515854, 7.004144], [7.731804, 3.672905, 6.143931], [2.109264, 6.999832, 4.523088]]}, "relaxed_by_dft_angstrom": {"symbols": ["Al", "Al", "Al", "Al", "Al", "Al", "Al", "Al", "Al", "Al", "Al", "Al", "Al", "Al", "Al", "Al", "Al", "Al", "Al", "Al", "Al", "Al", "Al", "Al", "Al", "Al", "Al", "Al", "Al", "Al", "Al", "Al", "Al", "Al", "Al", "Al", "Al", "Al", "Al", "Al", "Al", "Al", "Al", "Al", "Al", "Al", "Al", "Al", "Al", "Al", "Al", "Al", "Al", "Al", "Al", "Al", "Al", "Al", "Al", "Al", "Al", "Al", "Al", "Al", "Al", "Al", "Al", "Al", "Al", "Al", "Al", "Al", "Al", "Al", "Al", "Al", "Al", "Al", "Al", "Al", "Al", "Al", "Al", "Al", "Al", "Al", "Al", "Al", "Al", "Al", "Al", "Al", "Al", "Al", "Al", "Al", "As"], "cell": [[8.470856, 0.0, 0.0], [0.0, 8.470856, 0.0], [0.0, -1.976533, 22.169873]], "positions": [[0.698783, 6.199029, 17.319715], [2.109264, 0.152764, 16.912628], [0.698722, 1.962699, 18.582371], [2.109264, 4.380132, 18.991656], [0.697727, -1.684958, 19.864514], [2.109264, 0.608095, 20.481019], [0.698233, 3.009679, 21.123476], [2.109264, 5.319101, 21.741616], [0.699772, 1.18329, 0.304498], [2.109264, 3.531741, 0.920913], [0.697021, 5.8828, 1.599765], [2.109264, 8.218951, 2.232521], [0.65, 2.126608, 2.900014], [2.109264, 4.434222, 3.584461], [0.052423, 6.178852, 5.574373], [2.109264, 1.069961, 4.854529], [0.69871, 2.552434, 16.026435], [2.109264, 4.841563, 15.420736], [0.69694, -1.226925, 14.790863], [2.109264, 1.083249, 14.151323], [0.696962, 3.456743, 13.421278], [2.109264, 5.811411, 12.8119], [0.696872, -0.325696, 12.150786], [2.109264, 2.031355, 11.508691], [0.699746, 4.416978, 10.821948], [2.109264, 6.740694, 10.131638], [0.70738, 0.614295, 9.539598], [2.109264, 3.0049, 8.910773], [0.68805, 5.324522, 8.128408], [2.109264, 7.64422, 7.389788], [0.685209, 1.577604, 7.016234], [2.109264, 3.82855, 6.204393], [3.519745, 6.199029, 17.319715], [4.931058, 0.152138, 16.910171], [3.519806, 1.962699, 18.582371], [4.9283, 4.382384, 18.981293], [3.520802, -1.684958, 19.864514], [4.932079, 0.598493, 20.475941], [3.520295, 3.009679, 21.123476], [4.93261, 5.31374, 21.738799], [3.518756, 1.18329, 0.304498], [4.946094, 3.533627, 0.898477], [3.521507, 5.8828, 1.599765], [4.912372, 8.207566, 2.226673], [3.568529, 2.126608, 2.900014], [4.939426, 4.476833, 3.545182], [4.166105, 6.178852, 5.574373], [4.921722, 0.590648, 4.877537], [3.519818, 2.552434, 16.026435], [4.93599, 4.84083, 15.428031], [3.521588, -1.226925, 14.790863], [4.931197, 1.082752, 14.151469], [3.521566, 3.456743, 13.421278], [4.933841, 5.810448, 12.820482], [3.521656, -0.325696, 12.150786], [4.929204, 2.032574, 11.509519], [3.518782, 4.416978, 10.821948], [4.935338, 6.728703, 10.149059], [3.511148, 0.614295, 9.539598], [4.939387, 3.010817, 8.912164], [3.530479, 5.324522, 8.128408], [4.952607, 7.722674, 7.565658], [3.533319, 1.577604, 7.016234], [4.960393, 3.708472, 6.171059], [6.344692, 6.209347, 17.332569], [7.758326, 0.152138, 16.910171], [6.344692, 1.967203, 18.572672], [7.761084, 4.382384, 18.981293], [6.344692, -1.688082, 19.893743], [7.757305, 0.598493, 20.475941], [6.344692, 3.002681, 21.09187], [7.756774, 5.31374, 21.738799], [6.344692, 1.176009, 0.359735], [7.743291, 3.533627, 0.898477], [6.344692, 5.883362, 1.55448], [7.777012, 8.207566, 2.226673], [6.344692, 2.154688, 3.017183], [7.749958, 4.476833, 3.545182], [6.344692, 6.834589, 4.15304], [7.767663, 0.590648, 4.877537], [6.344692, 2.547372, 16.019194], [7.753395, 4.84083, 15.428031], [6.344692, -1.228582, 14.800409], [7.758188, 1.082752, 14.151469], [6.344692, 3.456871, 13.413166], [7.755543, 5.810448, 12.820482], [6.344692, -0.324164, 12.166238], [7.76018, 2.032574, 11.509519], [6.344692, 4.427161, 10.806779], [7.754046, 6.728703, 10.149059], [6.344692, 0.63551, 9.577063], [7.749997, 3.010817, 8.912164], [6.344692, 5.34188, 8.027785], [7.736777, 7.722674, 7.565658], [6.344692, 1.54105, 6.996798], [7.728991, 3.708472, 6.171059], [2.109264, 7.020453, 4.544291]]}}, {"cell": "clean Σ5(100) twist boundary", "dft_version": "0.2.0", "k_mesh": [6, 6, 3], "energy_eV": -54036.166328164334, "stress_GPa": [[-0.0822, -0.0, -0.0], [-0.0, -0.0822, -0.0], [-0.0, -0.0, 0.0607]], "total_site_moment_bohr_magnetons": 0.0, "start_made_by": "relaxation in the learned potential PET-OMat", "start_angstrom": {"symbols": ["Al", "Al", "Al", "Al", "Al", "Al", "Al", "Al", "Al", "Al", "Al", "Al", "Al", "Al", "Al", "Al", "Al", "Al", "Al", "Al", "Al", "Al", "Al", "Al", "Al", "Al", "Al", "Al", "Al", "Al", "Al", "Al", "Al", "Al", "Al", "Al", "Al", "Al", "Al", "Al", "Al", "Al", "Al", "Al", "Al", "Al", "Al", "Al", "Al", "Al", "Al", "Al", "Al", "Al", "Al", "Al", "Al", "Al", "Al", "Al", "Al", "Al", "Al", "Al", "Al", "Al", "Al", "Al", "Al", "Al", "Al", "Al", "Al", "Al", "Al", "Al", "Al", "Al", "Al", "Al", "Al", "Al", "Al", "Al", "Al", "Al", "Al", "Al", "Al", "Al", "Al", "Al", "Al", "Al", "Al", "Al", "Al", "Al", "Al", "Al"], "cell": [[8.470856, -2.823619, 0.0], [2.823619, 8.470856, 0.0], [0.0, 0.0, 20.58118]], "positions": [[8.517348, 2.844556, 16.66995], [2.781932, 2.82742, 16.66995], [2.834589, 5.615518, 16.66995], [8.473259, -2.81125, 16.311256], [8.464691, 0.056458, 16.66995], [9.920621, 4.264508, 18.564726], [4.254542, 4.212245, 18.564726], [7.044739, 1.459731, 18.564726], [1.37866, 1.407468, 18.564726], [9.885069, 1.424179, 18.669781], [8.473259, -2.81125, 0.010575], [8.441166, 0.01329, 0.010575], [8.47418, 2.868081, 0.010575], [2.8251, 2.803895, 0.010575], [2.858114, 5.658686, 0.010575], [1.37866, 1.407468, 2.037605], [9.885069, 1.424179, 1.93255], [9.920621, 4.264508, 2.037605], [4.254542, 4.212245, 2.037605], [7.044739, 1.459731, 2.037605], [2.781932, 2.82742, 3.932381], [2.834589, 5.615518, 3.932381], [5.64964, 2.835988, 4.291075], [8.464691, 0.056458, 3.932381], [8.517348, 2.844556, 3.932381], [3.141691, 6.536823, 14.222971], [8.15759, -0.864847, 14.222971], [7.596043, 3.151658, 14.222971], [9.885069, 1.424179, 14.581665], [3.703238, 2.520319, 14.222971], [7.943236, 1.160232, 12.328196], [1.678159, 2.305965, 12.328196], [9.621122, 3.366012, 12.328196], [3.356045, 4.511744, 12.328196], [5.64964, 2.835988, 12.22314], [9.885069, 1.424179, 10.301166], [3.654588, 2.527399, 10.301166], [3.13461, 6.488174, 10.301166], [8.16467, -0.816198, 10.301166], [7.644692, 3.144577, 10.301166], [3.356045, 4.511744, 8.274135], [8.473259, -2.81125, 8.379191], [7.943236, 1.160232, 8.274135], [1.678159, 2.305965, 8.274135], [9.621122, 3.366012, 8.274135], [8.15759, -0.864847, 6.37936], [7.596043, 3.151658, 6.37936], [9.885069, 1.424179, 6.020666], [3.703238, 2.520319, 6.37936], [3.141691, 6.536823, 6.37936], [2.870111, 0.020937, 16.66995], [8.42917, 5.651039, 16.66995], [5.658208, -0.03172, 16.66995], [5.64964, 2.835988, 16.311256], [5.641073, 5.703696, 16.66995], [4.273384, 1.44089, 18.564726], [7.078161, -1.434993, 18.564726], [4.22112, 7.106969, 18.564726], [7.025897, 4.231086, 18.564726], [4.237831, -1.39944, 18.669781], [5.64964, 2.835988, 0.010575], [5.617548, 5.660528, 0.010575], [2.826943, 0.044462, 0.010575], [8.472338, 5.627514, 0.010575], [5.681733, 0.011448, 0.010575], [7.025897, 4.231086, 2.037605], [4.237831, -1.39944, 1.93255], [4.273384, 1.44089, 2.037605], [7.078161, -1.434993, 2.037605], [4.22112, 7.106969, 2.037605], [8.42917, 5.651039, 3.932381], [5.658208, -0.03172, 3.932381], [0.002403, 0.012369, 4.291075], [5.641073, 5.703696, 3.932381], [2.870111, 0.020937, 3.932381], [5.96531, 0.889586, 14.222971], [5.333971, 4.782391, 14.222971], [1.948805, 0.328039, 14.222971], [4.237831, -1.39944, 14.581665], [9.350475, 5.343937, 14.222971], [5.119617, 6.80747, 12.328196], [7.325396, 5.129583, 12.328196], [3.973885, 0.542393, 12.328196], [6.179664, -1.135494, 12.328196], [0.002403, 0.012369, 12.22314], [4.237831, -1.39944, 10.301166], [9.301826, 5.351018, 10.301166], [5.958229, 0.840936, 10.301166], [5.341052, 4.83104, 10.301166], [1.997455, 0.320958, 10.301166], [6.179664, -1.135494, 8.274135], [5.64964, 2.835988, 8.379191], [5.119617, 6.80747, 8.274135], [7.325396, 5.129583, 8.274135], [3.973885, 0.542393, 8.274135], [5.333971, 4.782391, 6.37936], [1.948805, 0.328039, 6.37936], [4.237831, -1.39944, 6.020666], [9.350475, 5.343937, 6.37936], [5.96531, 0.889586, 6.37936]]}, "relaxed_by_dft_angstrom": {"symbols": ["Al", "Al", "Al", "Al", "Al", "Al", "Al", "Al", "Al", "Al", "Al", "Al", "Al", "Al", "Al", "Al", "Al", "Al", "Al", "Al", "Al", "Al", "Al", "Al", "Al", "Al", "Al", "Al", "Al", "Al", "Al", "Al", "Al", "Al", "Al", "Al", "Al", "Al", "Al", "Al", "Al", "Al", "Al", "Al", "Al", "Al", "Al", "Al", "Al", "Al", "Al", "Al", "Al", "Al", "Al", "Al", "Al", "Al", "Al", "Al", "Al", "Al", "Al", "Al", "Al", "Al", "Al", "Al", "Al", "Al", "Al", "Al", "Al", "Al", "Al", "Al", "Al", "Al", "Al", "Al", "Al", "Al", "Al", "Al", "Al", "Al", "Al", "Al", "Al", "Al", "Al", "Al", "Al", "Al", "Al", "Al", "Al", "Al", "Al", "Al"], "cell": [[8.470856, -2.823619, 0.0], [2.823619, 8.470856, 0.0], [0.0, 0.0, 20.58118]], "positions": [[8.516892, 2.835387, 16.662314], [2.782389, 2.836589, 16.662314], [2.825421, 5.615974, 16.662314], [8.473259, -2.811249, 16.359196], [8.47386, 0.056002, 16.662314], [9.909725, 4.260943, 18.573908], [4.250977, 4.223141, 18.573908], [7.048304, 1.448835, 18.573908], [1.389556, 1.411033, 18.573908], [9.885068, 1.424179, 18.658242], [8.473259, -2.811249, 0.010576], [8.453695, 0.012795, 0.010576], [8.473685, 2.855552, 0.010576], [2.825596, 2.816424, 0.010576], [2.845586, 5.659181, 0.010576], [1.389556, 1.411033, 2.028423], [9.885068, 1.424179, 1.944089], [9.909725, 4.260943, 2.028423], [4.250977, 4.223141, 2.028423], [7.048304, 1.448835, 2.028423], [2.782389, 2.836589, 3.940017], [2.825421, 5.615974, 3.940017], [5.64964, 2.835988, 4.243135], [8.47386, 0.056002, 3.940017], [8.516892, 2.835387, 3.940017], [3.134082, 6.541959, 14.230607], [8.165199, -0.869983, 14.230607], [7.590907, 3.144048, 14.230607], [9.885068, 1.424179, 14.533725], [3.708374, 2.527928, 14.230607], [7.933846, 1.153654, 12.319013], [1.684737, 2.296575, 12.319013], [9.614544, 3.375401, 12.319013], [3.365435, 4.518322, 12.319013], [5.64964, 2.835988, 12.234679], [9.885068, 1.424179, 10.301166], [3.66171, 2.53772, 10.301166], [3.12429, 6.495295, 10.301166], [8.174991, -0.823319, 10.301166], [7.637571, 3.134256, 10.301166], [3.365435, 4.518322, 8.283318], [8.473259, -2.811249, 8.367652], [7.933846, 1.153654, 8.283318], [1.684737, 2.296575, 8.283318], [9.614544, 3.375401, 8.283318], [8.165199, -0.869983, 6.371724], [7.590907, 3.144048, 6.371724], [9.885068, 1.424179, 6.068606], [3.708374, 2.527928, 6.371724], [3.134082, 6.541959, 6.371724], [2.869654, 0.011768, 16.662314], [8.429627, 5.660208, 16.662314], [5.649039, -0.031263, 16.662314], [5.64964, 2.835988, 16.359196], [5.650242, 5.703239, 16.662314], [4.262487, 1.437325, 18.573908], [7.074596, -1.424096, 18.573908], [4.224685, 7.096072, 18.573908], [7.036793, 4.234651, 18.573908], [4.237831, -1.39944, 18.658242], [5.64964, 2.835988, 0.010576], [5.630077, 5.660033, 0.010576], [2.826447, 0.031933, 0.010576], [8.472833, 5.640043, 0.010576], [5.669204, 0.011943, 0.010576], [7.036793, 4.234651, 2.028423], [4.237831, -1.39944, 1.944089], [4.262487, 1.437325, 2.028423], [7.074596, -1.424096, 2.028423], [4.224685, 7.096072, 2.028423], [8.429627, 5.660208, 3.940017], [5.649039, -0.031263, 3.940017], [0.002403, 0.01237, 4.243135], [5.650242, 5.703239, 3.940017], [2.869654, 0.011768, 3.940017], [5.957701, 0.894722, 14.230607], [5.34158, 4.777254, 14.230607], [1.943669, 0.32043, 14.230607], [4.237831, -1.39944, 14.533725], [9.355611, 5.351546, 14.230607], [5.110227, 6.800892, 12.319013], [7.331974, 5.120194, 12.319013], [3.967307, 0.551783, 12.319013], [6.189053, -1.128916, 12.319013], [0.002403, 0.01237, 12.234679], [4.237831, -1.39944, 10.301166], [9.308947, 5.361338, 10.301166], [5.947909, 0.848057, 10.301166], [5.351372, 4.823919, 10.301166], [1.990334, 0.310638, 10.301166], [6.189053, -1.128916, 8.283318], [5.64964, 2.835988, 8.367652], [5.110227, 6.800892, 8.283318], [7.331974, 5.120194, 8.283318], [3.967307, 0.551783, 8.283318], [5.34158, 4.777254, 6.371724], [1.943669, 0.32043, 6.371724], [4.237831, -1.39944, 6.068606], [9.355611, 5.351546, 6.371724], [5.957701, 0.894722, 6.371724]]}}, {"cell": "Σ5(100) twist boundary with one As", "site": "in place of one Al, 0.1 Å from site 1, with like sites only 2.62 Å apart, 10 neighbours at 2.56–2.96 Å and the next at 3.63", "energy_from_the_grain_eV": -0.5, "k_mesh": [6, 6, 3], "energy_eV": -58360.18882928326, "stress_GPa": [[-0.1868, 0.0035, -0.0435], [0.0035, -0.1027, 0.0277], [-0.0435, 0.0277, -0.1045]], "total_site_moment_bohr_magnetons": 0.0, "start_made_by": "relaxation in the learned potential PET-OMat", "start_angstrom": {"symbols": ["Al", "Al", "Al", "Al", "Al", "Al", "Al", "Al", "Al", "Al", "Al", "Al", "Al", "Al", "Al", "Al", "Al", "Al", "Al", "Al", "Al", "Al", "Al", "Al", "Al", "Al", "Al", "Al", "Al", "Al", "Al", "Al", "Al", "Al", "Al", "Al", "Al", "Al", "Al", "Al", "Al", "Al", "Al", "Al", "Al", "Al", "As", "Al", "Al", "Al", "Al", "Al", "Al", "Al", "Al", "Al", "Al", "Al", "Al", "Al", "Al", "Al", "Al", "Al", "Al", "Al", "Al", "Al", "Al", "Al", "Al", "Al", "Al", "Al", "Al", "Al", "Al", "Al", "Al", "Al", "Al", "Al", "Al", "Al", "Al", "Al", "Al", "Al", "Al", "Al", "Al", "Al", "Al", "Al", "Al", "Al", "Al", "Al", "Al", "Al"], "cell": [[8.470856, -2.823619, 0.0], [2.823619, 8.470856, 0.0], [0.0, 0.0, 20.58118]], "positions": [[8.510648, 2.839425, 16.670245], [2.775199, 2.839958, 16.666678], [2.815845, 5.621113, 16.668661], [8.469117, -2.805302, 16.364001], [8.465773, 0.061385, 16.668731], [9.898974, 4.266955, 18.578143], [4.24118, 4.227798, 18.576779], [7.038896, 1.454971, 18.579689], [1.379423, 1.414841, 18.576323], [9.873726, 1.429422, 18.662315], [8.461113, -2.805547, 0.013687], [8.442521, 0.015053, 0.010567], [8.459415, 2.860364, 0.022616], [2.814226, 2.817625, 0.006852], [2.832654, 5.6684, 0.00653], [1.375572, 1.409706, 2.033212], [9.875541, 1.420047, 1.935983], [9.89865, 4.274114, 2.030827], [4.224168, 4.234865, 2.018636], [7.030579, 1.449057, 2.033147], [2.761287, 2.831336, 3.937529], [2.789123, 5.621923, 3.943246], [5.582348, 2.838561, 4.168085], [8.464022, 0.066347, 3.953943], [8.50013, 2.832314, 3.926281], [3.140169, 6.543448, 14.240222], [8.169617, -0.863223, 14.238223], [7.598379, 3.151109, 14.236372], [9.885891, 1.42916, 14.53853], [3.716879, 2.535634, 14.24064], [7.941441, 1.164523, 12.322348], [1.692226, 2.30469, 12.332725], [9.620384, 3.381178, 12.320216], [3.376411, 4.523103, 12.32729], [5.664881, 2.84075, 12.238455], [9.908526, 1.427334, 10.309903], [3.670105, 2.536426, 10.315104], [3.135587, 6.503564, 10.317482], [8.195109, -0.819079, 10.321924], [7.649835, 3.137018, 10.284454], [3.382797, 4.522746, 8.284579], [8.485614, -2.795322, 8.379928], [7.94342, 1.146632, 8.324614], [1.719548, 2.300216, 8.291114], [9.634482, 3.39431, 8.303566], [8.195798, -0.844818, 6.395186], [7.667267, 3.121454, 6.310513], [9.955286, 1.379666, 6.08547], [3.765216, 2.513403, 6.358194], [3.133492, 6.543239, 6.373233], [2.866595, 0.015742, 16.668133], [8.421891, 5.662643, 16.665141], [5.642718, -0.027503, 16.668269], [5.646752, 2.842167, 16.365396], [5.641789, 5.708566, 16.666944], [4.255183, 1.44246, 18.576094], [7.064363, -1.420408, 18.577262], [4.214536, 7.101412, 18.575459], [7.027656, 4.239826, 18.579864], [4.229782, -1.396203, 18.661345], [5.639477, 2.840165, 0.014458], [5.618547, 5.662935, 0.012762], [2.810231, 0.031126, 0.008163], [8.459797, 5.643419, 0.017095], [5.656508, 0.014105, 0.012442], [7.019279, 4.238367, 2.043737], [4.22021, -1.399297, 1.946846], [4.236386, 1.433161, 2.017299], [7.063627, -1.410031, 2.032478], [4.210246, 7.097963, 2.033616], [8.424349, 5.683487, 3.935676], [5.633222, -0.017915, 3.944257], [-0.001715, 0.022392, 4.251168], [5.627049, 5.700466, 3.950022], [2.86248, 0.004238, 3.951668], [5.965662, 0.901069, 14.240564], [5.35205, 4.781441, 14.235182], [1.946752, 0.328062, 14.238832], [4.240233, -1.395555, 14.537343], [9.361506, 5.355912, 14.237813], [5.121248, 6.808345, 12.331137], [7.34279, 5.120847, 12.320592], [3.974035, 0.561091, 12.332298], [6.195563, -1.124025, 12.330495], [0.013022, 0.016281, 12.248146], [4.240786, -1.395798, 10.314725], [9.322424, 5.375251, 10.313224], [5.949711, 0.840939, 10.320216], [5.355362, 4.830181, 10.317235], [2.004306, 0.311792, 10.308444], [6.204545, -1.114184, 8.294538], [5.64367, 2.832311, 8.395048], [5.103532, 6.789603, 8.289213], [7.340953, 5.134614, 8.311619], [3.983523, 0.539085, 8.281877], [5.384387, 4.744901, 6.366973], [1.954981, 0.314608, 6.386075], [4.23885, -1.417375, 6.088058], [9.373344, 5.388533, 6.371935], [5.997553, 0.917436, 6.354721]]}, "relaxed_by_dft_angstrom": {"symbols": ["Al", "Al", "Al", "Al", "Al", "Al", "Al", "Al", "Al", "Al", "Al", "Al", "Al", "Al", "Al", "Al", "Al", "Al", "Al", "Al", "Al", "Al", "Al", "Al", "Al", "Al", "Al", "Al", "Al", "Al", "Al", "Al", "Al", "Al", "Al", "Al", "Al", "Al", "Al", "Al", "Al", "Al", "Al", "Al", "Al", "Al", "As", "Al", "Al", "Al", "Al", "Al", "Al", "Al", "Al", "Al", "Al", "Al", "Al", "Al", "Al", "Al", "Al", "Al", "Al", "Al", "Al", "Al", "Al", "Al", "Al", "Al", "Al", "Al", "Al", "Al", "Al", "Al", "Al", "Al", "Al", "Al", "Al", "Al", "Al", "Al", "Al", "Al", "Al", "Al", "Al", "Al", "Al", "Al", "Al", "Al", "Al", "Al", "Al", "Al"], "cell": [[8.470856, -2.823619, 0.0], [2.823619, 8.470856, 0.0], [0.0, 0.0, 20.58118]], "positions": [[8.510021, 2.842204, 16.665538], [2.773162, 2.836307, 16.663796], [2.81804, 5.617622, 16.666709], [8.470426, -2.806072, 16.365956], [8.464257, 0.064362, 16.66686], [9.90012, 4.265737, 18.57686], [4.23891, 4.225477, 18.577748], [7.035541, 1.454931, 18.574774], [1.376774, 1.415661, 18.577645], [9.872797, 1.42754, 18.660978], [8.457742, -2.806944, 0.012271], [8.440933, 0.019713, 0.012123], [8.460566, 2.862589, 0.012664], [2.813406, 2.821428, 0.014356], [2.83035, 5.664865, 0.012269], [1.373222, 1.414289, 2.028609], [9.871149, 1.429626, 1.941623], [9.899159, 4.267351, 2.029319], [4.233376, 4.232145, 2.023461], [7.038505, 1.458579, 2.03435], [2.762128, 2.825702, 3.933292], [2.800592, 5.617153, 3.943266], [5.582244, 2.843371, 4.192908], [8.461646, 0.069372, 3.94698], [8.509317, 2.847228, 3.948254], [3.143046, 6.548813, 14.239446], [8.171444, -0.863472, 14.236845], [7.596663, 3.149857, 14.23319], [9.888289, 1.430659, 14.537754], [3.71802, 2.532726, 14.236679], [7.942424, 1.158093, 12.324369], [1.690927, 2.303529, 12.329704], [9.624466, 3.377531, 12.325007], [3.371628, 4.52495, 12.328258], [5.659917, 2.842378, 12.238272], [9.902779, 1.426563, 10.307291], [3.670957, 2.537324, 10.315141], [3.128402, 6.50231, 10.306614], [8.192991, -0.815129, 10.311516], [7.654572, 3.140727, 10.306914], [3.379761, 4.523275, 8.287623], [8.489414, -2.797222, 8.373347], [7.952352, 1.144262, 8.319394], [1.713569, 2.301151, 8.290969], [9.639896, 3.385176, 8.30184], [8.186367, -0.858843, 6.385017], [7.611785, 3.095386, 6.331925], [9.947664, 1.390018, 6.065179], [3.743296, 2.522001, 6.364837], [3.143564, 6.539637, 6.375571], [2.864925, 0.011547, 16.673303], [8.423564, 5.66233, 16.66398], [5.641276, -0.028322, 16.668626], [5.647679, 2.839307, 16.362979], [5.640549, 5.705843, 16.666124], [4.253736, 1.443166, 18.577845], [7.063668, -1.419713, 18.576134], [4.21226, 7.098104, 18.579864], [7.025415, 4.238437, 18.575785], [4.226831, -1.398404, 18.661458], [5.63981, 2.84216, 0.017542], [5.617674, 5.664098, 0.014828], [2.810369, 0.035789, 0.009752], [8.461009, 5.643457, 0.012757], [5.659113, 0.016331, 0.010809], [7.027572, 4.239621, 2.042405], [4.22415, -1.397231, 1.9445], [4.245727, 1.437758, 2.017564], [7.06456, -1.413992, 2.033051], [4.210435, 7.098896, 2.032228], [8.431835, 5.691877, 3.9315], [5.639051, -0.005506, 3.941022], [0.001782, 0.016247, 4.247589], [5.634908, 5.702962, 3.948715], [2.86297, 0.009298, 3.936681], [5.96461, 0.898288, 14.238378], [5.348324, 4.783922, 14.232669], [1.948598, 0.329291, 14.24138], [4.240167, -1.395966, 14.539941], [9.365061, 5.355023, 14.235726], [5.12309, 6.807883, 12.330745], [7.345493, 5.126853, 12.325828], [3.974152, 0.558024, 12.331653], [6.197065, -1.124716, 12.327566], [0.01503, 0.014552, 12.244021], [4.246626, -1.403992, 10.31036], [9.328982, 5.370849, 10.310793], [5.954709, 0.843009, 10.313784], [5.354009, 4.835109, 10.316254], [2.004079, 0.311472, 10.302673], [6.205106, -1.126226, 8.294999], [5.639192, 2.836742, 8.411673], [5.114913, 6.798271, 8.288913], [7.348001, 5.12967, 8.319219], [3.983122, 0.540953, 8.287505], [5.377867, 4.763848, 6.379285], [1.959537, 0.322695, 6.374943], [4.252817, -1.401476, 6.076549], [9.366321, 5.367068, 6.372268], [5.983922, 0.893393, 6.375412]]}}, {"cell": "Σ5(100) twist boundary with one As", "site": "in place of one Al, 0.4 Å from site 2, 12 neighbours at 2.70–3.29 Å and the next at 3.78", "energy_from_the_grain_eV": -0.369, "k_mesh": [6, 6, 3], "energy_eV": -58360.049622082086, "stress_GPa": [[-0.242, -0.0, 0.0], [-0.0, -0.242, 0.0], [0.0, 0.0, -0.3852]], "total_site_moment_bohr_magnetons": 0.0, "start_made_by": "relaxation in the learned potential PET-OMat", "start_angstrom": {"symbols": ["Al", "Al", "Al", "Al", "Al", "Al", "Al", "Al", "Al", "Al", "Al", "Al", "Al", "Al", "Al", "Al", "Al", "Al", "Al", "Al", "Al", "Al", "Al", "Al", "Al", "Al", "Al", "Al", "Al", "Al", "Al", "Al", "Al", "Al", "Al", "Al", "Al", "Al", "Al", "Al", "Al", "Al", "Al", "Al", "Al", "Al", "Al", "Al", "Al", "Al", "Al", "Al", "Al", "Al", "Al", "Al", "Al", "Al", "Al", "Al", "Al", "Al", "Al", "Al", "Al", "Al", "Al", "Al", "Al", "Al", "Al", "Al", "As", "Al", "Al", "Al", "Al", "Al", "Al", "Al", "Al", "Al", "Al", "Al", "Al", "Al", "Al", "Al", "Al", "Al", "Al", "Al", "Al", "Al", "Al", "Al", "Al", "Al", "Al", "Al"], "cell": [[8.470856, -2.823619, 0.0], [2.823619, 8.470856, 0.0], [0.0, 0.0, 20.58118]], "positions": [[8.519799, 2.838735, 16.661054], [2.780917, 2.840179, 16.661054], [2.827676, 5.616565, 16.657085], [8.473976, -2.807781, 16.352121], [8.47304, 0.062348, 16.657085], [9.914292, 4.26478, 18.564476], [4.253862, 4.226962, 18.567214], [7.046854, 1.451952, 18.567214], [1.386423, 1.414133, 18.564476], [9.885785, 1.427647, 18.65292], [8.473976, -2.807781, 0.010637], [8.45367, 0.022274, -0.006162], [8.474799, 2.864707, 0.000336], [2.825916, 2.814206, 0.000336], [2.847046, 5.65664, -0.006162], [1.395609, 1.420157, 2.00764], [9.885785, 1.427647, 1.932848], [9.905106, 4.258755, 2.00764], [4.246823, 4.21617, 2.019971], [7.053893, 1.462743, 2.019971], [2.778094, 2.825152, 3.938434], [2.827013, 5.614197, 3.93967], [5.650357, 2.839457, 4.246759], [8.473703, 0.064715, 3.93967], [8.522622, 2.853761, 3.938434], [3.134223, 6.546751, 14.231172], [8.166493, -0.867837, 14.231172], [7.591896, 3.148905, 14.234785], [9.885785, 1.427647, 14.531976], [3.708819, 2.530009, 14.234785], [7.935675, 1.156868, 12.328136], [1.685011, 2.297571, 12.322044], [9.615704, 3.381342, 12.322044], [3.36504, 4.522046, 12.328136], [5.650357, 2.839457, 12.242693], [9.885785, 1.427647, 10.31978], [3.663105, 2.541921, 10.318553], [3.126981, 6.500422, 10.302924], [8.173734, -0.821508, 10.302924], [7.63761, 3.136993, 10.318553], [3.369772, 4.500011, 8.312948], [8.473976, -2.807781, 8.367012], [7.930943, 1.178903, 8.312948], [1.681283, 2.300276, 8.294345], [9.619431, 3.378638, 8.294345], [8.166393, -0.828516, 6.410563], [7.595605, 3.141052, 6.377442], [9.885785, 1.427647, 6.058608], [3.70511, 2.537861, 6.377442], [3.134322, 6.50743, 6.410563], [2.873248, 0.016774, 16.657085], [8.427466, 5.662139, 16.657085], [5.649634, -0.029984, 16.661054], [5.650357, 2.839457, 16.357865], [5.651081, 5.708898, 16.661054], [4.262853, 1.442961, 18.567214], [7.075681, -1.424478, 18.564476], [4.225034, 7.103392, 18.564476], [7.037861, 4.235952, 18.567214], [4.238548, -1.395971, 18.65292], [5.650357, 2.839457, 0.003368], [5.625108, 5.6639, 0.000336], [2.833174, 0.036144, -0.006162], [8.467541, 5.642769, -0.006162], [5.675607, 0.015014, 0.000336], [7.02707, 4.242991, 2.019971], [4.238548, -1.395971, 1.932848], [4.273644, 1.435922, 2.019971], [7.069657, -1.415292, 2.00764], [4.231058, 7.094205, 2.00764], [8.425099, 5.662802, 3.93967], [5.664661, -0.032806, 3.938434], [0.00312, 0.015838, 4.566266], [5.636054, 5.71172, 3.938434], [2.875616, 0.016111, 3.93967], [5.959805, 0.897919, 14.234785], [5.34091, 4.780995, 14.234785], [1.943063, 0.323322, 14.231172], [4.238548, -1.395971, 14.531976], [9.357651, 5.355591, 14.231172], [5.108471, 6.804803, 12.322044], [7.332946, 5.124774, 12.328136], [3.967769, 0.55414, 12.328136], [6.192243, -1.125889, 12.322044], [0.00312, 0.015838, 12.235308], [4.238548, -1.395971, 10.31978], [9.311321, 5.362832, 10.302924], [5.947894, 0.852203, 10.318553], [5.35282, 4.82671, 10.318553], [1.989394, 0.316081, 10.302924], [6.189538, -1.129617, 8.294345], [5.650357, 2.839457, 8.380087], [5.111176, 6.808531, 8.294345], [7.310912, 5.120043, 8.312948], [3.989803, 0.558872, 8.312948], [5.348762, 4.784704, 6.377442], [1.982384, 0.323422, 6.410563], [4.238548, -1.395971, 6.058608], [9.31833, 5.355492, 6.410563], [5.951953, 0.894209, 6.377442]]}, "relaxed_by_dft_angstrom": {"symbols": ["Al", "Al", "Al", "Al", "Al", "Al", "Al", "Al", "Al", "Al", "Al", "Al", "Al", "Al", "Al", "Al", "Al", "Al", "Al", "Al", "Al", "Al", "Al", "Al", "Al", "Al", "Al", "Al", "Al", "Al", "Al", "Al", "Al", "Al", "Al", "Al", "Al", "Al", "Al", "Al", "Al", "Al", "Al", "Al", "Al", "Al", "Al", "Al", "Al", "Al", "Al", "Al", "Al", "Al", "Al", "Al", "Al", "Al", "Al", "Al", "Al", "Al", "Al", "Al", "Al", "Al", "Al", "Al", "Al", "Al", "Al", "Al", "As", "Al", "Al", "Al", "Al", "Al", "Al", "Al", "Al", "Al", "Al", "Al", "Al", "Al", "Al", "Al", "Al", "Al", "Al", "Al", "Al", "Al", "Al", "Al", "Al", "Al", "Al", "Al"], "cell": [[8.470856, -2.823619, 0.0], [2.823619, 8.470856, 0.0], [0.0, 0.0, 20.58118]], "positions": [[8.52201, 2.83721, 16.662891], [2.778705, 2.841704, 16.662891], [2.830546, 5.616288, 16.655982], [8.473976, -2.807781, 16.345627], [8.470169, 0.062625, 16.655982], [9.914169, 4.263821, 18.562647], [4.25717, 4.228751, 18.566395], [7.043545, 1.450162, 18.566395], [1.386546, 1.415093, 18.562647], [9.885785, 1.427647, 18.653514], [8.473976, -2.807781, -0.001832], [8.452595, 0.023093, -0.008532], [8.476896, 2.867308, 0.002861], [2.823819, 2.811606, 0.002861], [2.84812, 5.65582, -0.008532], [1.393609, 1.422105, 1.993924], [9.885785, 1.427647, 1.932571], [9.907106, 4.256809, 1.993924], [4.246259, 4.216376, 2.020465], [7.054456, 1.462537, 2.020465], [2.778877, 2.835762, 3.929488], [2.829236, 5.628882, 3.929998], [5.650357, 2.839457, 4.243929], [8.471478, 0.050031, 3.929998], [8.521837, 2.843151, 3.929488], [3.133798, 6.546906, 14.230171], [8.166917, -0.867993, 14.230171], [7.592549, 3.15361, 14.237498], [9.885785, 1.427647, 14.53582], [3.708166, 2.525304, 14.237498], [7.935751, 1.159495, 12.330717], [1.685881, 2.303589, 12.32625], [9.614834, 3.375324, 12.32625], [3.364964, 4.519418, 12.330717], [5.650357, 2.839457, 12.241495], [9.885785, 1.427647, 10.31345], [3.663253, 2.539502, 10.314599], [3.126637, 6.494283, 10.315756], [8.174078, -0.81537, 10.315756], [7.637462, 3.139412, 10.314599], [3.366351, 4.503837, 8.305609], [8.473976, -2.807781, 8.398112], [7.934364, 1.175076, 8.305609], [1.685727, 2.296873, 8.298824], [9.614987, 3.382041, 8.298824], [8.170269, -0.821551, 6.422323], [7.594778, 3.142633, 6.371685], [9.885785, 1.427647, 6.055561], [3.705937, 2.536281, 6.371685], [3.130446, 6.500465, 6.422323], [2.873526, 0.019645, 16.655982], [8.427189, 5.659268, 16.655982], [5.64811, -0.032196, 16.662891], [5.650357, 2.839457, 16.360307], [5.652605, 5.71111, 16.662891], [4.261063, 1.44627, 18.566395], [7.074722, -1.424354, 18.562647], [4.225993, 7.103268, 18.562647], [7.039652, 4.232644, 18.566395], [4.238548, -1.395971, 18.653514], [5.650357, 2.839457, 0.007443], [5.622507, 5.665995, 0.002861], [2.833994, 0.037219, -0.008532], [8.466721, 5.641695, -0.008532], [5.678208, 0.012919, 0.002861], [7.027277, 4.243555, 2.020465], [4.238548, -1.395971, 1.932571], [4.273438, 1.435358, 2.020465], [7.067709, -1.417292, 1.993924], [4.233005, 7.096205, 1.993924], [8.439783, 5.660578, 3.929998], [5.654052, -0.032023, 3.929488], [0.00312, 0.015838, 4.618031], [5.646663, 5.710937, 3.929488], [2.860932, 0.018336, 3.929998], [5.96451, 0.897266, 14.237498], [5.336204, 4.781648, 14.237498], [1.942908, 0.322898, 14.230171], [4.238548, -1.395971, 14.53582], [9.357807, 5.356016, 14.230171], [5.11449, 6.803933, 12.32625], [7.330319, 5.12485, 12.330717], [3.970396, 0.554063, 12.330717], [6.186225, -1.12502, 12.32625], [0.00312, 0.015838, 12.239522], [4.238548, -1.395971, 10.31345], [9.305184, 5.363177, 10.315756], [5.950313, 0.852352, 10.314599], [5.350402, 4.826561, 10.314599], [1.995531, 0.315737, 10.315756], [6.192941, -1.125173, 8.298824], [5.650357, 2.839457, 8.372232], [5.107774, 6.804087, 8.298824], [7.314738, 5.123463, 8.305609], [3.985977, 0.55545, 8.305609], [5.347181, 4.783878, 6.371685], [1.98935, 0.319545, 6.422323], [4.238548, -1.395971, 6.055561], [9.311365, 5.359368, 6.422323], [5.953533, 0.895036, 6.371685]]}}, {"cell": "Σ5(100) twist boundary with one As", "site": "in place of one Al, 0.3 Å from site 3, with like sites only 2.79 Å apart, 12 neighbours at 2.68–3.16 Å and the next at 3.83", "energy_from_the_grain_eV": 0.002, "k_mesh": [6, 6, 3], "energy_eV": -58359.68474183729, "stress_GPa": [[-0.3049, -0.0087, 0.1017], [-0.0087, -0.2812, -0.0905], [0.1017, -0.0905, -0.2055]], "total_site_moment_bohr_magnetons": 0.0, "start_made_by": "relaxation in the learned potential PET-OMat", "start_angstrom": {"symbols": ["Al", "Al", "Al", "Al", "Al", "Al", "Al", "Al", "Al", "Al", "Al", "Al", "Al", "Al", "Al", "Al", "Al", "Al", "Al", "Al", "Al", "Al", "Al", "Al", "Al", "Al", "Al", "Al", "Al", "Al", "Al", "Al", "Al", "Al", "Al", "Al", "Al", "Al", "Al", "Al", "Al", "Al", "As", "Al", "Al", "Al", "Al", "Al", "Al", "Al", "Al", "Al", "Al", "Al", "Al", "Al", "Al", "Al", "Al", "Al", "Al", "Al", "Al", "Al", "Al", "Al", "Al", "Al", "Al", "Al", "Al", "Al", "Al", "Al", "Al", "Al", "Al", "Al", "Al", "Al", "Al", "Al", "Al", "Al", "Al", "Al", "Al", "Al", "Al", "Al", "Al", "Al", "Al", "Al", "Al", "Al", "Al", "Al", "Al", "Al"], "cell": [[8.470856, -2.823619, 0.0], [2.823619, 8.470856, 0.0], [0.0, 0.0, 20.58118]], "positions": [[8.547384, 2.822341, 16.667975], [2.809787, 2.820385, 16.678067], [2.86909, 5.598322, 16.656188], [8.481361, -2.817921, 16.373252], [8.51718, 0.040928, 16.686613], [9.950867, 4.239165, 18.574711], [4.290557, 4.202949, 18.578917], [7.086497, 1.428223, 18.580293], [1.428966, 1.387082, 18.586541], [9.929904, 1.408878, 18.663812], [8.518301, -2.84119, 0.015018], [8.504895, -0.014788, 0.01663], [8.521513, 2.825211, 0.012175], [2.876037, 2.78534, 0.009114], [2.897643, 5.637544, 0.009414], [1.451175, 1.369472, 2.024598], [9.95173, 1.399611, 1.936577], [9.965169, 4.223328, 2.033484], [4.304103, 4.195028, 2.017174], [7.094279, 1.40844, 2.028893], [2.84194, 2.804582, 3.925879], [2.911017, 5.59322, 3.959295], [5.64877, 2.781502, 4.224682], [8.548093, 0.015987, 3.911011], [8.568305, 2.785216, 3.921127], [3.093714, 6.571697, 14.236931], [8.12146, -0.833117, 14.254141], [7.570003, 3.161701, 14.252728], [9.867322, 1.42808, 14.539328], [3.683834, 2.551446, 14.235424], [7.886452, 1.185249, 12.303445], [1.642144, 2.322403, 12.344923], [9.575303, 3.40647, 12.332253], [3.320045, 4.553823, 12.339067], [5.606758, 2.877064, 12.259225], [9.841091, 1.452186, 10.328149], [3.614621, 2.572342, 10.337779], [3.08027, 6.54584, 10.321518], [8.119365, -0.779149, 10.315726], [7.577042, 3.173001, 10.323611], [3.280539, 4.555673, 8.303124], [8.437464, -2.728159, 8.385066], [7.96649, 1.3243, 7.957919], [1.64663, 2.308477, 8.315157], [9.571578, 3.471117, 8.334081], [8.10456, -0.869737, 6.319624], [7.511861, 3.315395, 6.249521], [9.921773, 1.419368, 6.007391], [3.660077, 2.548376, 6.39722], [3.047683, 6.583845, 6.401399], [2.899331, -0.001915, 16.667385], [8.458345, 5.645589, 16.678955], [5.691287, -0.047045, 16.656901], [5.661081, 2.827119, 16.374206], [5.696199, 5.688444, 16.686442], [4.303441, 1.413382, 18.575468], [7.11312, -1.44319, 18.583186], [4.263308, 7.076799, 18.578071], [7.076824, 4.211555, 18.588544], [4.283345, -1.414478, 18.664559], [5.690728, 2.804429, 0.013537], [5.681301, 5.636041, 0.013831], [2.875951, 0.001022, 0.013102], [8.520932, 5.610764, 0.01636], [5.718046, -0.016323, 0.017235], [7.08806, 4.193557, 2.019011], [4.293299, -1.427343, 1.953898], [4.315111, 1.393115, 2.036076], [7.125808, -1.462479, 2.027638], [4.284527, 7.064762, 2.035059], [8.473649, 5.612482, 3.941486], [5.723426, -0.089082, 3.964831], [0.029445, -0.035264, 4.225631], [5.721948, 5.654232, 3.931091], [2.926786, -0.025073, 3.96922], [5.926122, 0.925902, 14.234669], [5.301724, 4.805411, 14.259913], [1.914431, 0.347769, 14.257329], [4.223122, -1.388264, 14.541405], [9.330828, 5.378632, 14.2349], [5.070602, 6.831024, 12.342435], [7.286151, 5.139737, 12.344345], [3.932296, 0.579147, 12.33215], [6.143449, -1.100223, 12.337573], [-0.031518, 0.058083, 12.252653], [4.178216, -1.386492, 10.322773], [9.262361, 5.401316, 10.341018], [5.893633, 0.885152, 10.309966], [5.285226, 4.863766, 10.321381], [1.953571, 0.334673, 10.326933], [6.124489, -1.114044, 8.315495], [5.576387, 2.895886, 8.379796], [5.052934, 6.833464, 8.289094], [7.268877, 5.132114, 8.301195], [3.933745, 0.584645, 8.315704], [5.226782, 4.814785, 6.364816], [1.916493, 0.34373, 6.372949], [4.203247, -1.438642, 6.097196], [9.322515, 5.400238, 6.400102], [5.856615, 0.905073, 6.371179]]}, "relaxed_by_dft_angstrom": {"symbols": ["Al", "Al", "Al", "Al", "Al", "Al", "Al", "Al", "Al", "Al", "Al", "Al", "Al", "Al", "Al", "Al", "Al", "Al", "Al", "Al", "Al", "Al", "Al", "Al", "Al", "Al", "Al", "Al", "Al", "Al", "Al", "Al", "Al", "Al", "Al", "Al", "Al", "Al", "Al", "Al", "Al", "Al", "As", "Al", "Al", "Al", "Al", "Al", "Al", "Al", "Al", "Al", "Al", "Al", "Al", "Al", "Al", "Al", "Al", "Al", "Al", "Al", "Al", "Al", "Al", "Al", "Al", "Al", "Al", "Al", "Al", "Al", "Al", "Al", "Al", "Al", "Al", "Al", "Al", "Al", "Al", "Al", "Al", "Al", "Al", "Al", "Al", "Al", "Al", "Al", "Al", "Al", "Al", "Al", "Al", "Al", "Al", "Al", "Al", "Al"], "cell": [[8.470856, -2.823619, 0.0], [2.823619, 8.470856, 0.0], [0.0, 0.0, 20.58118]], "positions": [[8.543566, 2.817326, 16.672117], [2.810617, 2.819315, 16.675927], [2.864522, 5.593859, 16.661732], [8.490858, -2.821028, 16.368371], [8.514139, 0.03645, 16.683021], [9.949147, 4.236196, 18.577791], [4.293313, 4.198343, 18.578752], [7.090172, 1.4228, 18.583249], [1.42826, 1.386308, 18.585134], [9.927294, 1.404095, 18.66787], [8.518861, -2.841503, 0.013836], [8.500821, -0.015975, 0.018219], [8.521377, 2.826691, 0.017142], [2.87431, 2.784645, 0.013717], [2.895386, 5.633324, 0.013068], [1.43537, 1.375338, 2.025644], [9.941286, 1.398481, 1.944185], [9.961392, 4.226705, 2.037326], [4.301903, 4.191175, 2.021516], [7.092642, 1.415746, 2.032728], [2.836295, 2.801883, 3.925842], [2.905744, 5.596167, 3.95508], [5.671626, 2.800979, 4.234366], [8.532154, 0.023206, 3.919676], [8.566819, 2.795427, 3.933272], [3.095504, 6.564381, 14.240118], [8.119718, -0.836952, 14.246823], [7.564926, 3.170906, 14.255014], [9.862481, 1.435936, 14.547674], [3.679399, 2.551627, 14.230706], [7.893807, 1.18664, 12.321724], [1.64645, 2.321217, 12.342621], [9.575626, 3.405621, 12.338959], [3.31534, 4.55054, 12.332245], [5.6077, 2.872391, 12.253315], [9.845506, 1.454182, 10.327925], [3.617057, 2.568456, 10.32188], [3.075129, 6.537631, 10.32195], [8.124127, -0.786814, 10.323068], [7.584836, 3.178636, 10.321897], [3.308148, 4.55795, 8.304209], [8.43705, -2.752008, 8.387557], [7.994021, 1.272796, 7.982377], [1.656053, 2.317188, 8.306207], [9.570866, 3.442784, 8.316209], [8.100363, -0.886422, 6.326188], [7.522848, 3.288823, 6.282363], [9.926628, 1.430111, 5.984649], [3.668705, 2.561794, 6.397991], [3.061815, 6.583622, 6.397214], [2.898035, -0.000651, 16.665904], [8.458375, 5.639555, 16.673307], [5.692147, -0.053489, 16.658979], [5.669268, 2.822739, 16.374208], [5.69159, 5.684921, 16.682043], [4.304902, 1.412252, 18.575141], [7.114662, -1.449915, 18.582568], [4.262498, 7.073785, 18.576544], [7.077043, 4.207673, 18.58613], [4.282646, -1.418714, 18.663833], [5.696159, 2.805296, 0.014314], [5.677944, 5.633404, 0.016049], [2.874567, 0.004383, 0.011812], [8.52022, 5.60949, 0.017969], [5.718601, -0.01599, 0.016194], [7.084689, 4.197683, 2.028215], [4.288102, -1.426583, 1.950898], [4.312476, 1.398114, 2.034902], [7.119595, -1.459457, 2.031323], [4.273363, 7.069515, 2.03174], [8.4677, 5.619111, 3.947609], [5.707242, -0.07598, 3.962066], [0.020864, -0.016731, 4.246157], [5.710632, 5.664236, 3.927532], [2.902535, -0.017547, 3.949279], [5.921047, 0.924501, 14.2351], [5.301604, 4.802935, 14.250812], [1.909186, 0.349518, 14.255404], [4.2126, -1.381547, 14.545966], [9.329653, 5.379697, 14.229026], [5.068934, 6.832467, 12.342841], [7.287318, 5.143337, 12.335458], [3.933293, 0.577595, 12.330808], [6.140797, -1.102375, 12.337066], [-0.033511, 0.054081, 12.247913], [4.18046, -1.376097, 10.323925], [9.260892, 5.392272, 10.324543], [5.89943, 0.878464, 10.31541], [5.291766, 4.863835, 10.320327], [1.956177, 0.341649, 10.32531], [6.127818, -1.118943, 8.308741], [5.592597, 2.890265, 8.382465], [5.054415, 6.84509, 8.295109], [7.268905, 5.159031, 8.293919], [3.931298, 0.580031, 8.299811], [5.244852, 4.823915, 6.36654], [1.917897, 0.363757, 6.366256], [4.198053, -1.403999, 6.072845], [9.30725, 5.379822, 6.409803], [5.879677, 0.917138, 6.374307]]}}], "run_times": ["r²SCAN equation of state in the DFT code (1 atoms): 5 s on 16 vCPUs (AMD EPYC).", "vibrations with the learned potential PET-OMat (108 atoms): 67 s on 16 vCPUs (Intel Xeon).", "search for sites, and vibrations, with the learned potential PET-OMat, 4 runs (88 to 108 atoms): 103 to 290 s each on 16 vCPUs (AMD EPYC).", "r²SCAN relaxation, 15 runs (88 to 108 atoms): 35 to 741 s each on 16 vCPUs (AMD EPYC, Intel Xeon).", "search for the boundary's structure with the learned potential PET-OMat, 3 runs (88 to 100 atoms): 37 to 52 s each on 16 vCPUs (Intel Xeon)."]}